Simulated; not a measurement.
{"material": "Pb in Ta at 700 K", "family": "solutes at the grain boundaries of liners, plugs and other chip metals", "design": {"metal": "Ta", "solute": "Pb", "kelvin": 700}, "subject": "A solute's segregation to high-angle grain boundaries of a metal", "method": "The DFT code: r²SCAN with PAW at 420 eV and Gaussian smearing of 0.2 eV, extrapolated to none, with spin where the host is Co, and a starting spin on solutes that may keep one. One solute lies in a crystal of 96 to 128 atoms, or at one of three high-angle boundaries in a periodic bicrystal of 80 to 112. The learned potential PET-OMat (or PET-MAD, for Ti, and for O and F in Co, Mo and W) picks up to four sites at each, and DFT relaxes them. The boundaries' widths, the harmonic vibrations and the thermal expansion come from such a potential. White and Coghlan's isotherm combines the sites. Each energy is corrected, from DFT's stress, for the strain that the cell would release if the grain could swell or the boundary widen. The boundary's stiffness is the potential's.", "check_against_measurements": {"summary": "No usable free energy of one solute was found measured in any of these metals, so the checks are on others. On fourteen pairs in Cu, Ni, Al, Pt and Nb, the change between two solutes was 0.28 eV off, against 0.46 for predicting no change, and on ten in Fe it was 0.55 against 0.35, mostly since P and S were 1.1 and 0.7 eV too strong, with nearly every large change in the right direction. The measured values were about 0.6 of ours, so the error grows with the strength. Four pairs in hcp metals were checked, which is too few for a verdict. Ca and Y in Mg (−0.37 and −0.25 eV) were near the −0.32 and −0.27 that we derived from single boundaries' profiles (Mouhib 2024, whose own value from the peak is about −0.16, and Robson 2016). Co and Cr in Zr were too strong by 1.2 and 0.5 eV, against tracer diffusion's −0.07 and 0 (Corvalán Moya 2007), and the cause is unchecked. In an as-grown Ru film, which needn't be at equilibrium, one impurity that segregates in our calculation wasn't enriched at the boundaries (Wang and co-workers). Nothing checks the deepest site or the added volume, and the clean boundaries' energies, which the reports print, failed a check against hot metals, by threefold in W and Mo.", "properties": {"free energy of segregation to the boundaries": {"bar": "unchecked", "least_change_taken_as_resolved": "0.7 eV"}}, "failed": {"a clean boundary's energy": "an error in a change of 0.60 in the logarithm, against a bar of 0.30 and 0.50 for predicting no change"}}, "limits": "Three ordered boundaries stand for a polycrystal's. The sites fill independently, so solutes neither attract nor repel one another, beyond their own images 5 to 10 Å away. Whether the solute would dissolve or precipitate isn't tested. A site is set aside if the boundary rebuilds around it and stays so without the solute. In the small cell one grain can slide about 1 Å towards a solute. Such sites are kept, and their number is rough. A solute with no preference comes out near −0.05 eV, since the sites that are counted can make several monolayers. The boundaries in Ti, hcp Co and Au include twins or other boundaries of low energy, since some that are more general rebuild in the potential. r²SCAN in the DFT code gives hcp Co a fault of −75 mJ/m², against a measured 27 (Korner 1983), and magnetises Pd, which is held nonmagnetic here. The causes are unchecked. A solute with spin starts from one state in each cell, and no lower one is sought. In test cells of non-magnetic metals, of which only Cu's had a grain boundary, other starts lowered none by more than 0.13 eV, except Co in Au (0.7 eV). At the twist boundaries of Ti and hcp Co, the k-mesh lacks some of the cell's symmetry along its long axis, which the DFT code may warn of. The effect wasn't measured.", "values": [{"property": "volume that one dissolved atom adds", "value": 5.125, "unit": "Å³"}, {"property": "free energy of segregation to the boundaries", "value": -0.48, "unit": "eV"}, {"property": "segregation energy at the deepest site that was calculated", "value": -0.314, "unit": "eV"}], "free_energy_of_segregation_eV_by_kelvin": {"400": -0.391, "500": -0.419, "600": -0.449, "700": -0.48, "800": -0.512, "900": -0.546}, "report": "Ta is bcc here, with a = 3.305 Å and a bulk modulus of 202 GPa.\nIn the grain, Pb (in place of one Ta, 14 neighbours at 2.98–3.32 Å and the next at 4.68) changes the volume by +5.13 Å³, or +28% of one Ta atom's. The learned potential PET-OMat relaxed that cell, and r²SCAN relaxed it further.\nThe energy to move one Pb from the grain to each site, without vibrations, so that a negative one attracts it. The learned potential PET-OMat picked and first relaxed these sites, and r²SCAN in the DFT code relaxed them further wherever its forces asked for that. A site's number names a place in that clean boundary, and is the same for every solute in this metal. Its count can take in other sites that are nearly alike.\n  Σ11(332) tilt, clean 1.24 J/m² at 0 K:\n    -0.12 eV, counted as 7.8 sites/nm² (in place of one Ta, with the grains slid, 12 neighbours at 2.76–3.18 Å and the next at 4.43)\n    +0.13 eV, counted as 15.6 sites/nm² (in place of one Ta, with the grains slid, 14 neighbours at 2.93–3.52 Å and the next at 4.14)\n  Σ5(310) tilt, clean 1.55 J/m² at 0 K:\n    -0.31 eV, counted as 11.6 sites/nm² (in place of one Ta, 0.1 Å from site 2, 13 neighbours at 2.82–3.74 Å and the next at 4.45)\n    -0.09 eV, counted as 11.6 sites/nm² (in place of one Ta, 0.1 Å from site 3, 14 neighbours at 2.91–3.89 Å and the next at 4.51)\n    -0.09 eV, counted as 11.6 sites/nm² (in place of one Ta, 0.2 Å from site 1, with like sites only 2.94 Å apart, 12 neighbours at 2.80–3.55 Å and the next at 3.79)\n  Σ5(210) tilt, clean 1.50 J/m² at 0 K:\n    -0.28 eV, counted as 4.1 sites/nm² (in place of one Ta, 0.1 Å from site 3, with like sites only 2.63 Å apart, 12 neighbours at 2.77–3.32 Å and the next at 4.27)\n    -0.24 eV, counted as 4.1 sites/nm² (in place of one Ta, 0.1 Å from site 3, with like sites only 2.63 Å apart, 12 neighbours at 2.76–3.31 Å and the next at 4.26)\n    -0.21 eV, counted as 4.1 sites/nm² (in place of one Ta, 0.0 Å from site 2, 12 neighbours at 2.83–3.25 Å and the next at 4.45)\nTo the three boundaries together, at 700 K and a quarter of a monolayer, the free energy of segregation is -0.48 eV. It would be -0.25 without the vibrations and thermal expansion, which are the learned potential's, on the structures that it relaxed.", "cells": [{"cell": "clean grain", "k_mesh": [4, 4, 4], "energy_eV": -1272872.4726593425, "stress_GPa": [[-0.051, 0.0, -0.0], [0.0, -0.051, 0.0], [-0.0, 0.0, -0.051]], "total_site_moment_bohr_magnetons": 0.0, "start_made_by": "the ideal lattice", "start_angstrom": {"symbols": ["Ta", "Ta", "Ta", "Ta", "Ta", "Ta", "Ta", "Ta", "Ta", "Ta", "Ta", "Ta", "Ta", "Ta", "Ta", "Ta", "Ta", "Ta", "Ta", "Ta", "Ta", "Ta", "Ta", "Ta", "Ta", "Ta", "Ta", "Ta", "Ta", "Ta", "Ta", "Ta", "Ta", "Ta", "Ta", "Ta", "Ta", "Ta", "Ta", "Ta", "Ta", "Ta", "Ta", "Ta", "Ta", "Ta", "Ta", "Ta", "Ta", "Ta", "Ta", "Ta", "Ta", "Ta", "Ta", "Ta", "Ta", "Ta", "Ta", "Ta", "Ta", "Ta", "Ta", "Ta", "Ta", "Ta", "Ta", "Ta", "Ta", "Ta", "Ta", "Ta", "Ta", "Ta", "Ta", "Ta", "Ta", "Ta", "Ta", "Ta", "Ta", "Ta", "Ta", "Ta", "Ta", "Ta", "Ta", "Ta", "Ta", "Ta", "Ta", "Ta", "Ta", "Ta", "Ta", "Ta", "Ta", "Ta", "Ta", "Ta", "Ta", "Ta", "Ta", "Ta", "Ta", "Ta", "Ta", "Ta", "Ta", "Ta", "Ta", "Ta", "Ta", "Ta", "Ta", "Ta", "Ta", "Ta", "Ta", "Ta", "Ta", "Ta", "Ta", "Ta", "Ta", "Ta", "Ta", "Ta"], "cell": [[13.2208, 0.0, 0.0], [0.0, 13.2208, 0.0], [0.0, 0.0, 13.2208]], "positions": [[0.0, 0.0, 0.0], [1.6526, 1.6526, 1.6526], [0.0, 0.0, 3.3052], [1.6526, 1.6526, 4.9578], [0.0, 0.0, 6.6104], [1.6526, 1.6526, 8.263], [0.0, 0.0, 9.9156], [1.6526, 1.6526, 11.5682], [0.0, 3.3052, 0.0], [1.6526, 4.9578, 1.6526], [0.0, 3.3052, 3.3052], [1.6526, 4.9578, 4.9578], [0.0, 3.3052, 6.6104], [1.6526, 4.9578, 8.263], [0.0, 3.3052, 9.9156], [1.6526, 4.9578, 11.5682], [0.0, 6.6104, 0.0], [1.6526, 8.263, 1.6526], [0.0, 6.6104, 3.3052], [1.6526, 8.263, 4.9578], [0.0, 6.6104, 6.6104], [1.6526, 8.263, 8.263], [0.0, 6.6104, 9.9156], [1.6526, 8.263, 11.5682], [0.0, 9.9156, 0.0], [1.6526, 11.5682, 1.6526], [0.0, 9.9156, 3.3052], [1.6526, 11.5682, 4.9578], [0.0, 9.9156, 6.6104], [1.6526, 11.5682, 8.263], [0.0, 9.9156, 9.9156], [1.6526, 11.5682, 11.5682], [3.3052, 0.0, 0.0], [4.9578, 1.6526, 1.6526], [3.3052, 0.0, 3.3052], [4.9578, 1.6526, 4.9578], [3.3052, 0.0, 6.6104], [4.9578, 1.6526, 8.263], [3.3052, 0.0, 9.9156], [4.9578, 1.6526, 11.5682], [3.3052, 3.3052, 0.0], [4.9578, 4.9578, 1.6526], [3.3052, 3.3052, 3.3052], [4.9578, 4.9578, 4.9578], [3.3052, 3.3052, 6.6104], [4.9578, 4.9578, 8.263], [3.3052, 3.3052, 9.9156], [4.9578, 4.9578, 11.5682], [3.3052, 6.6104, 0.0], [4.9578, 8.263, 1.6526], [3.3052, 6.6104, 3.3052], [4.9578, 8.263, 4.9578], [3.3052, 6.6104, 6.6104], [4.9578, 8.263, 8.263], [3.3052, 6.6104, 9.9156], [4.9578, 8.263, 11.5682], [3.3052, 9.9156, 0.0], [4.9578, 11.5682, 1.6526], [3.3052, 9.9156, 3.3052], [4.9578, 11.5682, 4.9578], [3.3052, 9.9156, 6.6104], [4.9578, 11.5682, 8.263], [3.3052, 9.9156, 9.9156], [4.9578, 11.5682, 11.5682], [6.6104, 0.0, 0.0], [8.263, 1.6526, 1.6526], [6.6104, 0.0, 3.3052], [8.263, 1.6526, 4.9578], [6.6104, 0.0, 6.6104], [8.263, 1.6526, 8.263], [6.6104, 0.0, 9.9156], [8.263, 1.6526, 11.5682], [6.6104, 3.3052, 0.0], [8.263, 4.9578, 1.6526], [6.6104, 3.3052, 3.3052], [8.263, 4.9578, 4.9578], [6.6104, 3.3052, 6.6104], [8.263, 4.9578, 8.263], [6.6104, 3.3052, 9.9156], [8.263, 4.9578, 11.5682], [6.6104, 6.6104, 0.0], [8.263, 8.263, 1.6526], [6.6104, 6.6104, 3.3052], [8.263, 8.263, 4.9578], [6.6104, 6.6104, 6.6104], [8.263, 8.263, 8.263], [6.6104, 6.6104, 9.9156], [8.263, 8.263, 11.5682], [6.6104, 9.9156, 0.0], [8.263, 11.5682, 1.6526], [6.6104, 9.9156, 3.3052], [8.263, 11.5682, 4.9578], [6.6104, 9.9156, 6.6104], [8.263, 11.5682, 8.263], [6.6104, 9.9156, 9.9156], [8.263, 11.5682, 11.5682], [9.9156, 0.0, 0.0], [11.5682, 1.6526, 1.6526], [9.9156, 0.0, 3.3052], [11.5682, 1.6526, 4.9578], [9.9156, 0.0, 6.6104], [11.5682, 1.6526, 8.263], [9.9156, 0.0, 9.9156], [11.5682, 1.6526, 11.5682], [9.9156, 3.3052, 0.0], [11.5682, 4.9578, 1.6526], [9.9156, 3.3052, 3.3052], [11.5682, 4.9578, 4.9578], [9.9156, 3.3052, 6.6104], [11.5682, 4.9578, 8.263], [9.9156, 3.3052, 9.9156], [11.5682, 4.9578, 11.5682], [9.9156, 6.6104, 0.0], [11.5682, 8.263, 1.6526], [9.9156, 6.6104, 3.3052], [11.5682, 8.263, 4.9578], [9.9156, 6.6104, 6.6104], [11.5682, 8.263, 8.263], [9.9156, 6.6104, 9.9156], [11.5682, 8.263, 11.5682], [9.9156, 9.9156, 0.0], [11.5682, 11.5682, 1.6526], [9.9156, 9.9156, 3.3052], [11.5682, 11.5682, 4.9578], [9.9156, 9.9156, 6.6104], [11.5682, 11.5682, 8.263], [9.9156, 9.9156, 9.9156], [11.5682, 11.5682, 11.5682]]}, "relaxed_by_dft_angstrom": {"symbols": ["Ta", "Ta", "Ta", "Ta", "Ta", "Ta", "Ta", "Ta", "Ta", "Ta", "Ta", "Ta", "Ta", "Ta", "Ta", "Ta", "Ta", "Ta", "Ta", "Ta", "Ta", "Ta", "Ta", "Ta", "Ta", "Ta", "Ta", "Ta", "Ta", "Ta", "Ta", "Ta", "Ta", "Ta", "Ta", "Ta", "Ta", "Ta", "Ta", "Ta", "Ta", "Ta", "Ta", "Ta", "Ta", "Ta", "Ta", "Ta", "Ta", "Ta", "Ta", "Ta", "Ta", "Ta", "Ta", "Ta", "Ta", "Ta", "Ta", "Ta", "Ta", "Ta", "Ta", "Ta", "Ta", "Ta", "Ta", "Ta", "Ta", "Ta", "Ta", "Ta", "Ta", "Ta", "Ta", "Ta", "Ta", "Ta", "Ta", "Ta", "Ta", "Ta", "Ta", "Ta", "Ta", "Ta", "Ta", "Ta", "Ta", "Ta", "Ta", "Ta", "Ta", "Ta", "Ta", "Ta", "Ta", "Ta", "Ta", "Ta", "Ta", "Ta", "Ta", "Ta", "Ta", "Ta", "Ta", "Ta", "Ta", "Ta", "Ta", "Ta", "Ta", "Ta", "Ta", "Ta", "Ta", "Ta", "Ta", "Ta", "Ta", "Ta", "Ta", "Ta", "Ta", "Ta", "Ta", "Ta"], "cell": [[13.2208, 0.0, 0.0], [0.0, 13.2208, 0.0], [0.0, 0.0, 13.2208]], "positions": [[-0.0, -0.0, -0.0], [1.6526, 1.6526, 1.6526], [-0.0, -0.0, 3.3052], [1.6526, 1.6526, 4.9578], [-0.0, -0.0, 6.6104], [1.6526, 1.6526, 8.263], [-0.0, -0.0, 9.9156], [1.6526, 1.6526, 11.5682], [-0.0, 3.3052, -0.0], [1.6526, 4.9578, 1.6526], [-0.0, 3.3052, 3.3052], [1.6526, 4.9578, 4.9578], [-0.0, 3.3052, 6.6104], [1.6526, 4.9578, 8.263], [-0.0, 3.3052, 9.9156], [1.6526, 4.9578, 11.5682], [-0.0, 6.6104, -0.0], [1.6526, 8.263, 1.6526], [-0.0, 6.6104, 3.3052], [1.6526, 8.263, 4.9578], [-0.0, 6.6104, 6.6104], [1.6526, 8.263, 8.263], [-0.0, 6.6104, 9.9156], [1.6526, 8.263, 11.5682], [-0.0, 9.9156, -0.0], [1.6526, 11.5682, 1.6526], [-0.0, 9.9156, 3.3052], [1.6526, 11.5682, 4.9578], [-0.0, 9.9156, 6.6104], [1.6526, 11.5682, 8.263], [-0.0, 9.9156, 9.9156], [1.6526, 11.5682, 11.5682], [3.3052, -0.0, -0.0], [4.9578, 1.6526, 1.6526], [3.3052, -0.0, 3.3052], [4.9578, 1.6526, 4.9578], [3.3052, -0.0, 6.6104], [4.9578, 1.6526, 8.263], [3.3052, -0.0, 9.9156], [4.9578, 1.6526, 11.5682], [3.3052, 3.3052, -0.0], [4.9578, 4.9578, 1.6526], [3.3052, 3.3052, 3.3052], [4.9578, 4.9578, 4.9578], [3.3052, 3.3052, 6.6104], [4.9578, 4.9578, 8.263], [3.3052, 3.3052, 9.9156], [4.9578, 4.9578, 11.5682], [3.3052, 6.6104, -0.0], [4.9578, 8.263, 1.6526], [3.3052, 6.6104, 3.3052], [4.9578, 8.263, 4.9578], [3.3052, 6.6104, 6.6104], [4.9578, 8.263, 8.263], [3.3052, 6.6104, 9.9156], [4.9578, 8.263, 11.5682], [3.3052, 9.9156, -0.0], [4.9578, 11.5682, 1.6526], [3.3052, 9.9156, 3.3052], [4.9578, 11.5682, 4.9578], [3.3052, 9.9156, 6.6104], [4.9578, 11.5682, 8.263], [3.3052, 9.9156, 9.9156], [4.9578, 11.5682, 11.5682], [6.6104, -0.0, -0.0], [8.263, 1.6526, 1.6526], [6.6104, -0.0, 3.3052], [8.263, 1.6526, 4.9578], [6.6104, -0.0, 6.6104], [8.263, 1.6526, 8.263], [6.6104, -0.0, 9.9156], [8.263, 1.6526, 11.5682], [6.6104, 3.3052, -0.0], [8.263, 4.9578, 1.6526], [6.6104, 3.3052, 3.3052], [8.263, 4.9578, 4.9578], [6.6104, 3.3052, 6.6104], [8.263, 4.9578, 8.263], [6.6104, 3.3052, 9.9156], [8.263, 4.9578, 11.5682], [6.6104, 6.6104, -0.0], [8.263, 8.263, 1.6526], [6.6104, 6.6104, 3.3052], [8.263, 8.263, 4.9578], [6.6104, 6.6104, 6.6104], [8.263, 8.263, 8.263], [6.6104, 6.6104, 9.9156], [8.263, 8.263, 11.5682], [6.6104, 9.9156, -0.0], [8.263, 11.5682, 1.6526], [6.6104, 9.9156, 3.3052], [8.263, 11.5682, 4.9578], [6.6104, 9.9156, 6.6104], [8.263, 11.5682, 8.263], [6.6104, 9.9156, 9.9156], [8.263, 11.5682, 11.5682], [9.9156, -0.0, -0.0], [11.5682, 1.6526, 1.6526], [9.9156, -0.0, 3.3052], [11.5682, 1.6526, 4.9578], [9.9156, -0.0, 6.6104], [11.5682, 1.6526, 8.263], [9.9156, -0.0, 9.9156], [11.5682, 1.6526, 11.5682], [9.9156, 3.3052, -0.0], [11.5682, 4.9578, 1.6526], [9.9156, 3.3052, 3.3052], [11.5682, 4.9578, 4.9578], [9.9156, 3.3052, 6.6104], [11.5682, 4.9578, 8.263], [9.9156, 3.3052, 9.9156], [11.5682, 4.9578, 11.5682], [9.9156, 6.6104, -0.0], [11.5682, 8.263, 1.6526], [9.9156, 6.6104, 3.3052], [11.5682, 8.263, 4.9578], [9.9156, 6.6104, 6.6104], [11.5682, 8.263, 8.263], [9.9156, 6.6104, 9.9156], [11.5682, 8.263, 11.5682], [9.9156, 9.9156, -0.0], [11.5682, 11.5682, 1.6526], [9.9156, 9.9156, 3.3052], [11.5682, 11.5682, 4.9578], [9.9156, 9.9156, 6.6104], [11.5682, 11.5682, 8.263], [9.9156, 9.9156, 9.9156], [11.5682, 11.5682, 11.5682]]}}, {"cell": "grain with one Pb", "site": "in place of one Ta, 14 neighbours at 2.98–3.32 Å and the next at 4.68", "energy_from_the_grain_eV": 0.0, "k_mesh": [4, 4, 4], "energy_eV": -1274848.432684136, "stress_GPa": [[-0.4997, -0.0, -0.0], [-0.0, -0.4997, -0.0], [-0.0, -0.0, -0.4997]], "total_site_moment_bohr_magnetons": 0.0, "start_made_by": "relaxation in the learned potential PET-OMat", "start_angstrom": {"symbols": ["Pb", "Ta", "Ta", "Ta", "Ta", "Ta", "Ta", "Ta", "Ta", "Ta", "Ta", "Ta", "Ta", "Ta", "Ta", "Ta", "Ta", "Ta", "Ta", "Ta", "Ta", "Ta", "Ta", "Ta", "Ta", "Ta", "Ta", "Ta", "Ta", "Ta", "Ta", "Ta", "Ta", "Ta", "Ta", "Ta", "Ta", "Ta", "Ta", "Ta", "Ta", "Ta", "Ta", "Ta", "Ta", "Ta", "Ta", "Ta", "Ta", "Ta", "Ta", "Ta", "Ta", "Ta", "Ta", "Ta", "Ta", "Ta", "Ta", "Ta", "Ta", "Ta", "Ta", "Ta", "Ta", "Ta", "Ta", "Ta", "Ta", "Ta", "Ta", "Ta", "Ta", "Ta", "Ta", "Ta", "Ta", "Ta", "Ta", "Ta", "Ta", "Ta", "Ta", "Ta", "Ta", "Ta", "Ta", "Ta", "Ta", "Ta", "Ta", "Ta", "Ta", "Ta", "Ta", "Ta", "Ta", "Ta", "Ta", "Ta", "Ta", "Ta", "Ta", "Ta", "Ta", "Ta", "Ta", "Ta", "Ta", "Ta", "Ta", "Ta", "Ta", "Ta", "Ta", "Ta", "Ta", "Ta", "Ta", "Ta", "Ta", "Ta", "Ta", "Ta", "Ta", "Ta", "Ta", "Ta"], "cell": [[13.2208, 0.0, 0.0], [0.0, 13.2208, 0.0], [0.0, 0.0, 13.2208]], "positions": [[0.000457, 0.001355, 0.004553], [1.713494, 1.714392, 1.717589], [0.000457, 0.001355, 3.32888], [1.64953, 1.650429, 4.952049], [0.000457, 0.001355, 6.614953], [1.64953, 1.650429, 8.277856], [0.000457, 0.001355, 9.901025], [1.713494, 1.714392, 11.512316], [0.000457, 3.325683, 0.004553], [1.64953, 4.948852, 1.653626], [0.000457, 3.313407, 3.316604], [1.651043, 4.964865, 4.968063], [0.000457, 3.304138, 6.614953], [1.651043, 4.964865, 8.261843], [0.000457, 3.313407, 9.913301], [1.64953, 4.948852, 11.57628], [0.000457, 6.611755, 0.004553], [1.64953, 8.274659, 1.653626], [0.000457, 6.611755, 3.307336], [1.651043, 8.258646, 4.968063], [0.000457, 6.611755, 6.614953], [1.651043, 8.258646, 8.261843], [0.000457, 6.611755, 9.92257], [1.64953, 8.274659, 11.57628], [0.000457, 9.897828, 0.004553], [1.713494, 11.509119, 1.717589], [0.000457, 9.910104, 3.316604], [1.64953, 11.573082, 4.952049], [0.000457, 9.919373, 6.614953], [1.64953, 11.573082, 8.277856], [0.000457, 9.910104, 9.913301], [1.713494, 11.509119, 11.512316], [3.324785, 0.001355, 0.004553], [4.947954, 1.650429, 1.653626], [3.312509, 0.001355, 3.316604], [4.963967, 1.651941, 4.968063], [3.30324, 0.001355, 6.614953], [4.963967, 1.651941, 8.261843], [3.312509, 0.001355, 9.913301], [4.947954, 1.650429, 11.57628], [3.312509, 3.313407, 0.004553], [4.963967, 4.964865, 1.655138], [3.327521, 3.32842, 3.331617], [4.959499, 4.960397, 4.963594], [3.300137, 3.301036, 6.614953], [4.959499, 4.960397, 8.266311], [3.327521, 3.32842, 9.898289], [4.963967, 4.964865, 11.574767], [3.30324, 6.611755, 0.004553], [4.963967, 8.258646, 1.655138], [3.300137, 6.611755, 3.304233], [4.959499, 8.263114, 4.963594], [3.305836, 6.611755, 6.614953], [4.959499, 8.263114, 8.266311], [3.300137, 6.611755, 9.925673], [4.963967, 8.258646, 11.574767], [3.312509, 9.910104, 0.004553], [4.947954, 11.573082, 1.653626], [3.327521, 9.895091, 3.331617], [4.963967, 11.57157, 4.968063], [3.300137, 9.922475, 6.614953], [4.963967, 11.57157, 8.261843], [3.327521, 9.895091, 9.898289], [4.947954, 11.573082, 11.57628], [6.610857, 0.001355, 0.004553], [8.273761, 1.650429, 1.653626], [6.610857, 0.001355, 3.307336], [8.257748, 1.651941, 4.968063], [6.610857, 0.001355, 6.614953], [8.257748, 1.651941, 8.261843], [6.610857, 0.001355, 9.92257], [8.273761, 1.650429, 11.57628], [6.610857, 3.304138, 0.004553], [8.257748, 4.964865, 1.655138], [6.610857, 3.301036, 3.304233], [8.262216, 4.960397, 4.963594], [6.610857, 3.306734, 6.614953], [8.262216, 4.960397, 8.266311], [6.610857, 3.301036, 9.925673], [8.257748, 4.964865, 11.574767], [6.610857, 6.611755, 0.004553], [8.257748, 8.258646, 1.655138], [6.610857, 6.611755, 3.309932], [8.262216, 8.263114, 4.963594], [6.610857, 6.611755, 6.614953], [8.262216, 8.263114, 8.266311], [6.610857, 6.611755, 9.919974], [8.257748, 8.258646, 11.574767], [6.610857, 9.919373, 0.004553], [8.273761, 11.573082, 1.653626], [6.610857, 9.922475, 3.304233], [8.257748, 11.57157, 4.968063], [6.610857, 9.916777, 6.614953], [8.257748, 11.57157, 8.261843], [6.610857, 9.922475, 9.925673], [8.273761, 11.573082, 11.57628], [9.89693, 0.001355, 0.004553], [11.508221, 1.714392, 1.717589], [9.909206, 0.001355, 3.316604], [11.572184, 1.650429, 4.952049], [9.918474, 0.001355, 6.614953], [11.572184, 1.650429, 8.277856], [9.909206, 0.001355, 9.913301], [11.508221, 1.714392, 11.512316], [9.909206, 3.313407, 0.004553], [11.572184, 4.948852, 1.653626], [9.894193, 3.32842, 3.331617], [11.570672, 4.964865, 4.968063], [9.921577, 3.301036, 6.614953], [11.570672, 4.964865, 8.261843], [9.894193, 3.32842, 9.898289], [11.572184, 4.948852, 11.57628], [9.918474, 6.611755, 0.004553], [11.572184, 8.274659, 1.653626], [9.921577, 6.611755, 3.304233], [11.570672, 8.258646, 4.968063], [9.915878, 6.611755, 6.614953], [11.570672, 8.258646, 8.261843], [9.921577, 6.611755, 9.925673], [11.572184, 8.274659, 11.57628], [9.909206, 9.910104, 0.004553], [11.508221, 11.509119, 1.717589], [9.894193, 9.895091, 3.331617], [11.572184, 11.573082, 4.952049], [9.921577, 9.922475, 6.614953], [11.572184, 11.573082, 8.277856], [9.894193, 9.895091, 9.898289], [11.508221, 11.509119, 11.512316]]}, "relaxed_by_dft_angstrom": {"symbols": ["Pb", "Ta", "Ta", "Ta", "Ta", "Ta", "Ta", "Ta", "Ta", "Ta", "Ta", "Ta", "Ta", "Ta", "Ta", "Ta", "Ta", "Ta", "Ta", "Ta", "Ta", "Ta", "Ta", "Ta", "Ta", "Ta", "Ta", "Ta", "Ta", "Ta", "Ta", "Ta", "Ta", "Ta", "Ta", "Ta", "Ta", "Ta", "Ta", "Ta", "Ta", "Ta", "Ta", "Ta", "Ta", "Ta", "Ta", "Ta", "Ta", "Ta", "Ta", "Ta", "Ta", "Ta", "Ta", "Ta", "Ta", "Ta", "Ta", "Ta", "Ta", "Ta", "Ta", "Ta", "Ta", "Ta", "Ta", "Ta", "Ta", "Ta", "Ta", "Ta", "Ta", "Ta", "Ta", "Ta", "Ta", "Ta", "Ta", "Ta", "Ta", "Ta", "Ta", "Ta", "Ta", "Ta", "Ta", "Ta", "Ta", "Ta", "Ta", "Ta", "Ta", "Ta", "Ta", "Ta", "Ta", "Ta", "Ta", "Ta", "Ta", "Ta", "Ta", "Ta", "Ta", "Ta", "Ta", "Ta", "Ta", "Ta", "Ta", "Ta", "Ta", "Ta", "Ta", "Ta", "Ta", "Ta", "Ta", "Ta", "Ta", "Ta", "Ta", "Ta", "Ta", "Ta", "Ta", "Ta"], "cell": [[13.2208, 0.0, 0.0], [0.0, 13.2208, 0.0], [0.0, 0.0, 13.2208]], "positions": [[0.000457, 0.001355, 0.004553], [1.719448, 1.720346, 1.723544], [0.000457, 0.001355, 3.329153], [1.649603, 1.650501, 4.958857], [0.000457, 0.001355, 6.614953], [1.649603, 1.650501, 8.271049], [0.000457, 0.001355, 9.900753], [1.719448, 1.720346, 11.506362], [0.000457, 3.325955, 0.004553], [1.649603, 4.955659, 1.653699], [0.000457, 3.309994, 3.313191], [1.649468, 4.96325, 4.966448], [0.000457, 3.306876, 6.614953], [1.649468, 4.96325, 8.263458], [0.000457, 3.309994, 9.916714], [1.649603, 4.955659, 11.576207], [0.000457, 6.611755, 0.004553], [1.649603, 8.267852, 1.653699], [0.000457, 6.611755, 3.310074], [1.649468, 8.260261, 4.966448], [0.000457, 6.611755, 6.614953], [1.649468, 8.260261, 8.263458], [0.000457, 6.611755, 9.919832], [1.649603, 8.267852, 11.576207], [0.000457, 9.897555, 0.004553], [1.719448, 11.503164, 1.723544], [0.000457, 9.913517, 3.313191], [1.649603, 11.57301, 4.958857], [0.000457, 9.916634, 6.614953], [1.649603, 11.57301, 8.271049], [0.000457, 9.913517, 9.916714], [1.719448, 11.503164, 11.506362], [3.325057, 0.001355, 0.004553], [4.954761, 1.650501, 1.653699], [3.309096, 0.001355, 3.313191], [4.962352, 1.650366, 4.966448], [3.305978, 0.001355, 6.614953], [4.962352, 1.650366, 8.263458], [3.309096, 0.001355, 9.916714], [4.954761, 1.650501, 11.576207], [3.309096, 3.309994, 0.004553], [4.962352, 4.96325, 1.653564], [3.329442, 3.330341, 3.333538], [4.959517, 4.960415, 4.963613], [3.296833, 3.297731, 6.614953], [4.959517, 4.960415, 8.266293], [3.329442, 3.330341, 9.896368], [4.962352, 4.96325, 11.576342], [3.305978, 6.611755, 0.004553], [4.962352, 8.260261, 1.653564], [3.296833, 6.611755, 3.300929], [4.959517, 8.263095, 4.963613], [3.312842, 6.611755, 6.614953], [4.959517, 8.263095, 8.266293], [3.296833, 6.611755, 9.928977], [4.962352, 8.260261, 11.576342], [3.309096, 9.913517, 0.004553], [4.954761, 11.57301, 1.653699], [3.329442, 9.89317, 3.333538], [4.962352, 11.573144, 4.966448], [3.296833, 9.925779, 6.614953], [4.962352, 11.573144, 8.263458], [3.329442, 9.89317, 9.896368], [4.954761, 11.57301, 11.576207], [6.610857, 0.001355, 0.004553], [8.266953, 1.650501, 1.653699], [6.610857, 0.001355, 3.310074], [8.259362, 1.650366, 4.966448], [6.610857, 0.001355, 6.614953], [8.259362, 1.650366, 8.263458], [6.610857, 0.001355, 9.919832], [8.266953, 1.650501, 11.576207], [6.610857, 3.306876, 0.004553], [8.259362, 4.96325, 1.653564], [6.610857, 3.297731, 3.300929], [8.262197, 4.960415, 4.963613], [6.610857, 3.313741, 6.614953], [8.262197, 4.960415, 8.266293], [6.610857, 3.297731, 9.928977], [8.259362, 4.96325, 11.576342], [6.610857, 6.611755, 0.004553], [8.259362, 8.260261, 1.653564], [6.610857, 6.611755, 3.316938], [8.262197, 8.263095, 4.963613], [6.610857, 6.611755, 6.614953], [8.262197, 8.263095, 8.266293], [6.610857, 6.611755, 9.912968], [8.259362, 8.260261, 11.576342], [6.610857, 9.916634, 0.004553], [8.266953, 11.57301, 1.653699], [6.610857, 9.925779, 3.300929], [8.259362, 11.573144, 4.966448], [6.610857, 9.90977, 6.614953], [8.259362, 11.573144, 8.263458], [6.610857, 9.925779, 9.928977], [8.266953, 11.57301, 11.576207], [9.896657, 0.001355, 0.004553], [11.502266, 1.720346, 1.723544], [9.912619, 0.001355, 3.313191], [11.572111, 1.650501, 4.958857], [9.915736, 0.001355, 6.614953], [11.572111, 1.650501, 8.271049], [9.912619, 0.001355, 9.916714], [11.502266, 1.720346, 11.506362], [9.912619, 3.309994, 0.004553], [11.572111, 4.955659, 1.653699], [9.892272, 3.330341, 3.333538], [11.572246, 4.96325, 4.966448], [9.924881, 3.297731, 6.614953], [11.572246, 4.96325, 8.263458], [9.892272, 3.330341, 9.896368], [11.572111, 4.955659, 11.576207], [9.915736, 6.611755, 0.004553], [11.572111, 8.267852, 1.653699], [9.924881, 6.611755, 3.300929], [11.572246, 8.260261, 4.966448], [9.908872, 6.611755, 6.614953], [11.572246, 8.260261, 8.263458], [9.924881, 6.611755, 9.928977], [11.572111, 8.267852, 11.576207], [9.912619, 9.913517, 0.004553], [11.502266, 11.503164, 1.723544], [9.892272, 9.89317, 3.333538], [11.572111, 11.57301, 4.958857], [9.924881, 9.925779, 6.614953], [11.572111, 11.57301, 8.271049], [9.892272, 9.89317, 9.896368], [11.502266, 11.503164, 11.506362]]}}, {"cell": "clean Σ11(332) tilt boundary", "k_mesh": [4, 6, 1], "energy_eV": -795537.3763485311, "stress_GPa": [[-1.1712, 0.0, -0.0], [0.0, -0.2354, -0.0], [-0.0, -0.0, 0.5971]], "total_site_moment_bohr_magnetons": 0.0, "start_made_by": "relaxation in the learned potential PET-OMat", "start_angstrom": {"symbols": ["Ta", "Ta", "Ta", "Ta", "Ta", "Ta", "Ta", "Ta", "Ta", "Ta", "Ta", "Ta", "Ta", "Ta", "Ta", "Ta", "Ta", "Ta", "Ta", "Ta", "Ta", "Ta", "Ta", "Ta", "Ta", "Ta", "Ta", "Ta", "Ta", "Ta", "Ta", "Ta", "Ta", "Ta", "Ta", "Ta", "Ta", "Ta", "Ta", "Ta", "Ta", "Ta", "Ta", "Ta", "Ta", "Ta", "Ta", "Ta", "Ta", "Ta", "Ta", "Ta", "Ta", "Ta", "Ta", "Ta", "Ta", "Ta", "Ta", "Ta", "Ta", "Ta", "Ta", "Ta", "Ta", "Ta", "Ta", "Ta", "Ta", "Ta", "Ta", "Ta", "Ta", "Ta", "Ta", "Ta", "Ta", "Ta", "Ta", "Ta"], "cell": [[9.348517, -0.0, 0.0], [0.0, 5.481054, 0.0], [0.0, 0.0, 28.438871]], "positions": [[5.85317, 3.288017, 21.998238], [8.190299, 1.697845, 22.157247], [5.85317, 0.303761, 23.309575], [8.190299, 4.204985, 23.75922], [5.85317, 2.772866, 24.645534], [8.190299, 1.244891, 25.220324], [5.85317, 5.255271, 26.006333], [8.190299, 3.755041, 26.669525], [5.85317, 2.259734, 27.398179], [8.190299, 0.774273, 28.089296], [1.178911, 4.753083, 0.368578], [3.51604, 3.267622, 1.059695], [1.178911, 1.772315, 1.788349], [3.51604, 0.272085, 2.45154], [1.178911, 4.282465, 3.23755], [3.51604, 2.75449, 3.81234], [1.178911, 1.322371, 4.698653], [3.51604, 5.223596, 5.148298], [1.178911, 3.829511, 6.300626], [3.51604, 2.239339, 6.459635], [5.85317, 0.54749, 20.679071], [3.51604, 4.438372, 20.520062], [5.85317, 3.044288, 19.367734], [3.51604, 1.464458, 18.918089], [5.85317, 0.032339, 18.031776], [3.51604, 3.985418, 17.456985], [5.85317, 2.514744, 16.670976], [3.51604, 1.014514, 16.007784], [5.85317, 5.000261, 15.27913], [3.51604, 3.5148, 14.588013], [5.85317, 2.012556, 13.86986], [3.51604, 0.527095, 13.178743], [5.85317, 4.512842, 12.450089], [3.51604, 3.012612, 11.786898], [5.85317, 1.541938, 11.000888], [3.51604, 5.495017, 10.426098], [5.85317, 4.062898, 9.539785], [3.51604, 2.483068, 9.09014], [5.85317, 1.088984, 7.937812], [3.51604, 4.979866, 7.778803], [1.178911, 3.288017, 21.998238], [3.51604, 1.697845, 22.157247], [1.178911, 0.303761, 23.309575], [3.51604, 4.204985, 23.75922], [1.178911, 2.772866, 24.645534], [3.51604, 1.244891, 25.220324], [1.178911, 5.255271, 26.006333], [3.51604, 3.755041, 26.669525], [1.178911, 2.259734, 27.398179], [3.51604, 0.774273, 28.089296], [5.85317, 4.753083, 0.368578], [8.190299, 3.267622, 1.059695], [5.85317, 1.772315, 1.788349], [8.190299, 0.272085, 2.45154], [5.85317, 4.282465, 3.23755], [8.190299, 2.75449, 3.81234], [5.85317, 1.322371, 4.698653], [8.190299, 5.223596, 5.148298], [5.85317, 3.829511, 6.300626], [8.190299, 2.239339, 6.459635], [1.178911, 0.54749, 20.679071], [8.190299, 4.438372, 20.520062], [1.178911, 3.044288, 19.367734], [8.190299, 1.464458, 18.918089], [1.178911, 0.032339, 18.031776], [8.190299, 3.985418, 17.456985], [1.178911, 2.514744, 16.670976], [8.190299, 1.014514, 16.007784], [1.178911, 5.000261, 15.27913], [8.190299, 3.5148, 14.588013], [1.178911, 2.012556, 13.86986], [8.190299, 0.527095, 13.178743], [1.178911, 4.512842, 12.450089], [8.190299, 3.012612, 11.786898], [1.178911, 1.541938, 11.000888], [8.190299, 5.495017, 10.426098], [1.178911, 4.062898, 9.539785], [8.190299, 2.483068, 9.09014], [1.178911, 1.088984, 7.937812], [8.190299, 4.979866, 7.778803]]}, "relaxed_by_dft_angstrom": {"symbols": ["Ta", "Ta", "Ta", "Ta", "Ta", "Ta", "Ta", "Ta", "Ta", "Ta", "Ta", "Ta", "Ta", "Ta", "Ta", "Ta", "Ta", "Ta", "Ta", "Ta", "Ta", "Ta", "Ta", "Ta", "Ta", "Ta", "Ta", "Ta", "Ta", "Ta", "Ta", "Ta", "Ta", "Ta", "Ta", "Ta", "Ta", "Ta", "Ta", "Ta", "Ta", "Ta", "Ta", "Ta", "Ta", "Ta", "Ta", "Ta", "Ta", "Ta", "Ta", "Ta", "Ta", "Ta", "Ta", "Ta", "Ta", "Ta", "Ta", "Ta", "Ta", "Ta", "Ta", "Ta", "Ta", "Ta", "Ta", "Ta", "Ta", "Ta", "Ta", "Ta", "Ta", "Ta", "Ta", "Ta", "Ta", "Ta", "Ta", "Ta"], "cell": [[9.348517, 0.0, 0.0], [0.0, 5.481054, 0.0], [0.0, 0.0, 28.438871]], "positions": [[5.85317, 3.276907, 22.007312], [8.190299, 1.690925, 22.125969], [5.85317, 0.286751, 23.280063], [8.190299, 4.209502, 23.778379], [5.85317, 2.76092, 24.634595], [8.190299, 1.24872, 25.24678], [5.85317, 5.25203, 25.992654], [8.190299, 3.761861, 26.69059], [5.85317, 2.259478, 27.392755], [8.190299, 0.776285, 28.102519], [1.178911, 4.751072, 0.355355], [3.51604, 3.267878, 1.065118], [1.178911, 1.765496, 1.767283], [3.51604, 0.275326, 2.46522], [1.178911, 4.278636, 3.211094], [3.51604, 2.766436, 3.823278], [1.178911, 1.317854, 4.679494], [3.51604, 5.240605, 5.17781], [1.178911, 3.836431, 6.331905], [3.51604, 2.250449, 6.450561], [5.85317, 0.53638, 20.669997], [3.51604, 4.431452, 20.55134], [5.85317, 3.027278, 19.397246], [3.51604, 1.468975, 18.89893], [5.85317, 0.020393, 18.042714], [3.51604, 3.989247, 17.430529], [5.85317, 2.511503, 16.684655], [3.51604, 1.021334, 15.986719], [5.85317, 5.000005, 15.284554], [3.51604, 3.516812, 14.57479], [5.85317, 2.010545, 13.883083], [3.51604, 0.527351, 13.17332], [5.85317, 4.506023, 12.471155], [3.51604, 3.015853, 11.773218], [5.85317, 1.538109, 11.027344], [3.51604, 5.506963, 10.41516], [5.85317, 4.058381, 9.558944], [3.51604, 2.500078, 9.060628], [5.85317, 1.095904, 7.906533], [3.51604, 4.990976, 7.787877], [1.178911, 3.276907, 22.007312], [3.51604, 1.690925, 22.125969], [1.178911, 0.286751, 23.280063], [3.51604, 4.209502, 23.778379], [1.178911, 2.76092, 24.634595], [3.51604, 1.24872, 25.24678], [1.178911, 5.25203, 25.992654], [3.51604, 3.761861, 26.69059], [1.178911, 2.259478, 27.392755], [3.51604, 0.776285, 28.102519], [5.85317, 4.751072, 0.355355], [8.190299, 3.267878, 1.065118], [5.85317, 1.765496, 1.767283], [8.190299, 0.275326, 2.46522], [5.85317, 4.278636, 3.211094], [8.190299, 2.766436, 3.823278], [5.85317, 1.317854, 4.679494], [8.190299, 5.240605, 5.17781], [5.85317, 3.836431, 6.331905], [8.190299, 2.250449, 6.450561], [1.178911, 0.53638, 20.669997], [8.190299, 4.431452, 20.55134], [1.178911, 3.027278, 19.397246], [8.190299, 1.468975, 18.89893], [1.178911, 0.020393, 18.042714], [8.190299, 3.989247, 17.430529], [1.178911, 2.511503, 16.684655], [8.190299, 1.021334, 15.986719], [1.178911, 5.000005, 15.284554], [8.190299, 3.516812, 14.57479], [1.178911, 2.010545, 13.883083], [8.190299, 0.527351, 13.17332], [1.178911, 4.506023, 12.471155], [8.190299, 3.015853, 11.773218], [1.178911, 1.538109, 11.027344], [8.190299, 5.506963, 10.41516], [1.178911, 4.058381, 9.558944], [8.190299, 2.500078, 9.060628], [1.178911, 1.095904, 7.906533], [8.190299, 4.990976, 7.787877]]}}, {"cell": "Σ11(332) tilt boundary with one Pb", "site": "in place of one Ta, with the grains slid, 12 neighbours at 2.76–3.18 Å and the next at 4.43", "energy_from_the_grain_eV": -0.12, "k_mesh": [4, 6, 1], "energy_eV": -797513.4504848358, "stress_GPa": [[-1.6098, -0.0, -0.0], [-0.0, -0.6649, -0.2441], [-0.0, -0.2441, -0.2688]], "total_site_moment_bohr_magnetons": 0.0, "start_made_by": "relaxation in the learned potential PET-OMat", "start_angstrom": {"symbols": ["Ta", "Ta", "Ta", "Ta", "Ta", "Ta", "Ta", "Ta", "Ta", "Ta", "Ta", "Ta", "Ta", "Ta", "Ta", "Ta", "Ta", "Ta", "Ta", "Ta", "Ta", "Ta", "Ta", "Ta", "Ta", "Ta", "Ta", "Ta", "Ta", "Ta", "Ta", "Ta", "Ta", "Ta", "Ta", "Ta", "Ta", "Ta", "Ta", "Ta", "Ta", "Ta", "Ta", "Ta", "Ta", "Ta", "Ta", "Ta", "Ta", "Ta", "Ta", "Ta", "Ta", "Ta", "Ta", "Ta", "Ta", "Pb", "Ta", "Ta", "Ta", "Ta", "Ta", "Ta", "Ta", "Ta", "Ta", "Ta", "Ta", "Ta", "Ta", "Ta", "Ta", "Ta", "Ta", "Ta", "Ta", "Ta", "Ta", "Ta"], "cell": [[9.348517, 0.0, 0.0], [0.0, 5.481054, 0.0], [0.0, 0.0, 28.438871]], "positions": [[5.855279, 2.952106, 21.861278], [8.193999, 1.391035, 22.316532], [5.853928, -0.065752, 23.166588], [8.193999, 3.919939, 23.816541], [5.854243, 2.422734, 24.549177], [8.193999, 0.9417, 25.255675], [5.849018, 4.914239, 25.944606], [8.193999, 3.436311, 26.655545], [5.844688, 1.935914, 27.358927], [8.193999, 0.44459, 28.006399], [1.178671, 4.431286, 0.347591], [3.51974, 2.923686, 1.01227], [1.179075, 1.45073, 1.791346], [3.51974, -0.074213, 2.386044], [1.201282, 3.952197, 3.257887], [3.51974, 2.438413, 3.708875], [1.228226, 1.117039, 4.950059], [3.51974, 5.01699, 5.037889], [1.201675, 3.903692, 6.692945], [3.51974, 2.366145, 6.314371], [5.856355, 0.476038, 20.535973], [3.51974, 4.368851, 20.83905], [5.85651, 3.312761, 19.257368], [3.51974, 1.74445, 19.154701], [5.856472, 0.376895, 17.933872], [3.51974, 4.284299, 17.509519], [5.855521, 2.854455, 16.61248], [3.51974, 1.324019, 16.038699], [5.854442, 5.336916, 15.255704], [3.51974, 3.834839, 14.591791], [5.855395, 2.341083, 13.884392], [3.51974, 0.857984, 13.177022], [5.850301, 4.828298, 12.489757], [3.51974, 3.35621, 11.753988], [5.846937, 1.857348, 11.087474], [3.51974, 5.855629, 10.357156], [5.864981, 4.362165, 9.637815], [3.51974, 2.870667, 8.967621], [5.862417, 1.406247, 8.13652], [3.51974, 5.340323, 7.647745], [1.184201, 2.952106, 21.861278], [3.51974, 1.392655, 22.319329], [1.185552, -0.065752, 23.166588], [3.51974, 3.921957, 23.824097], [1.185237, 2.422734, 24.549177], [3.51974, 0.944391, 25.266269], [1.190462, 4.914239, 25.944606], [3.51974, 3.438583, 26.679404], [1.194792, 1.935914, 27.358927], [3.51974, 0.439172, 28.075876], [5.86081, 4.431286, 0.347591], [8.193999, 2.902684, 0.984849], [5.860405, 1.45073, 1.791346], [8.193999, -0.110079, 2.242601], [5.838198, 3.952197, 3.257887], [8.193999, 2.320547, 3.650254], [5.811254, 1.117039, 4.950059], [8.193999, 4.929769, 5.019309], [5.837805, 3.903692, 6.692945], [8.193999, 2.282347, 6.342104], [1.183125, 0.476038, 20.535973], [8.193999, 4.367546, 20.837127], [1.182971, 3.312761, 19.257368], [8.193999, 1.743591, 19.154303], [1.183008, 0.376895, 17.933872], [8.193999, 4.283049, 17.510201], [1.183959, 2.854455, 16.61248], [8.193999, 1.323189, 16.040536], [1.185039, 5.336916, 15.255704], [8.193999, 3.833995, 14.598119], [1.184086, 2.341083, 13.884392], [8.193999, 0.856094, 13.184886], [1.189179, 4.828298, 12.489757], [8.193999, 3.356382, 11.772108], [1.192543, 1.857348, 11.087474], [8.193999, 5.863959, 10.416545], [1.174499, 4.362165, 9.637815], [8.193999, 2.856651, 8.977038], [1.177063, 1.406247, 8.13652], [8.193999, 5.317264, 7.760852]]}, "relaxed_by_dft_angstrom": {"symbols": ["Ta", "Ta", "Ta", "Ta", "Ta", "Ta", "Ta", "Ta", "Ta", "Ta", "Ta", "Ta", "Ta", "Ta", "Ta", "Ta", "Ta", "Ta", "Ta", "Ta", "Ta", "Ta", "Ta", "Ta", "Ta", "Ta", "Ta", "Ta", "Ta", "Ta", "Ta", "Ta", "Ta", "Ta", "Ta", "Ta", "Ta", "Ta", "Ta", "Ta", "Ta", "Ta", "Ta", "Ta", "Ta", "Ta", "Ta", "Ta", "Ta", "Ta", "Ta", "Ta", "Ta", "Ta", "Ta", "Ta", "Ta", "Pb", "Ta", "Ta", "Ta", "Ta", "Ta", "Ta", "Ta", "Ta", "Ta", "Ta", "Ta", "Ta", "Ta", "Ta", "Ta", "Ta", "Ta", "Ta", "Ta", "Ta", "Ta", "Ta"], "cell": [[9.348517, 0.0, 0.0], [0.0, 5.481054, 0.0], [0.0, 0.0, 28.438871]], "positions": [[5.856683, 2.97139, 21.839322], [8.193999, 1.416375, 22.36322], [5.852535, -0.036014, 23.190957], [8.193999, 3.933274, 23.810798], [5.853815, 2.449062, 24.549916], [8.193999, 0.960989, 25.243675], [5.850888, 4.933714, 25.954703], [8.193999, 3.441674, 26.644867], [5.846937, 1.940115, 27.349474], [8.193999, 0.457256, 28.003021], [1.185887, 4.435354, 0.341562], [3.51974, 2.929883, 1.020323], [1.178887, 1.460409, 1.778264], [3.51974, -0.066015, 2.381218], [1.198922, 3.954187, 3.272432], [3.51974, 2.452669, 3.710785], [1.208318, 1.106016, 4.958681], [3.51974, 5.055264, 5.021954], [1.196134, 3.896911, 6.667689], [3.51974, 2.378146, 6.324082], [5.856909, 0.494755, 20.559148], [3.51974, 4.393801, 20.758332], [5.854738, 3.294469, 19.239438], [3.51974, 1.710747, 19.159416], [5.857209, 0.335884, 17.957878], [3.51974, 4.257558, 17.508546], [5.855674, 2.820657, 16.623698], [3.51974, 1.309836, 16.031721], [5.854715, 5.320908, 15.270607], [3.51974, 3.835171, 14.583989], [5.855346, 2.337629, 13.883031], [3.51974, 0.858339, 13.171229], [5.855366, 4.835747, 12.476612], [3.51974, 3.353635, 11.762567], [5.850783, 1.851773, 11.076857], [3.51974, 5.846104, 10.367067], [5.856195, 4.35779, 9.637108], [3.51974, 2.84323, 8.988958], [5.863898, 1.391821, 8.192805], [3.51974, 5.330998, 7.650956], [1.182797, 2.97139, 21.839322], [3.51974, 1.425377, 22.35697], [1.186945, -0.036014, 23.190957], [3.51974, 3.939454, 23.823314], [1.185666, 2.449062, 24.549916], [3.51974, 0.961418, 25.257311], [1.188593, 4.933714, 25.954703], [3.51974, 3.449778, 26.669387], [1.192543, 1.940115, 27.349474], [3.51974, 0.452931, 28.074493], [5.853594, 4.435354, 0.341562], [8.193999, 2.918618, 0.989971], [5.860593, 1.460409, 1.778264], [8.193999, -0.107247, 2.257874], [5.840559, 3.954187, 3.272432], [8.193999, 2.307508, 3.645727], [5.831162, 1.106016, 4.958681], [8.193999, 4.901274, 4.986653], [5.843346, 3.896911, 6.667689], [8.193999, 2.267861, 6.350683], [1.182572, 0.494755, 20.559148], [8.193999, 4.39221, 20.760433], [1.184743, 3.294469, 19.239438], [8.193999, 1.713218, 19.170344], [1.182271, 0.335884, 17.957878], [8.193999, 4.255947, 17.51104], [1.183807, 2.820657, 16.623698], [8.193999, 1.304187, 16.032049], [1.184765, 5.320908, 15.270607], [8.193999, 3.830728, 14.595668], [1.184135, 2.337629, 13.883031], [8.193999, 0.86226, 13.181068], [1.184114, 4.835747, 12.476612], [8.193999, 3.351079, 11.773982], [1.188698, 1.851773, 11.076857], [8.193999, 5.854214, 10.415412], [1.183286, 4.35779, 9.637108], [8.193999, 2.845732, 8.989343], [1.175583, 1.391821, 8.192805], [8.193999, 5.307763, 7.717949]]}}, {"cell": "Σ11(332) tilt boundary with one Pb", "site": "in place of one Ta, with the grains slid, 14 neighbours at 2.93–3.52 Å and the next at 4.14", "energy_from_the_grain_eV": 0.128, "k_mesh": [4, 6, 1], "energy_eV": -797513.1969230188, "stress_GPa": [[-1.931, -0.0, -0.0], [-0.0, -0.7506, -0.3988], [-0.0, -0.3988, -0.4116]], "total_site_moment_bohr_magnetons": 0.0, "start_made_by": "relaxation in the learned potential PET-OMat", "start_angstrom": {"symbols": ["Ta", "Ta", "Ta", "Ta", "Ta", "Ta", "Ta", "Ta", "Ta", "Ta", "Ta", "Ta", "Ta", "Ta", "Ta", "Ta", "Ta", "Ta", "Ta", "Ta", "Ta", "Ta", "Ta", "Ta", "Ta", "Ta", "Ta", "Ta", "Ta", "Ta", "Ta", "Ta", "Ta", "Ta", "Ta", "Ta", "Ta", "Ta", "Ta", "Ta", "Ta", "Ta", "Ta", "Ta", "Ta", "Ta", "Ta", "Ta", "Ta", "Ta", "Ta", "Ta", "Ta", "Ta", "Ta", "Ta", "Ta", "Ta", "Ta", "Ta", "Ta", "Ta", "Ta", "Ta", "Ta", "Ta", "Ta", "Ta", "Ta", "Ta", "Ta", "Ta", "Ta", "Ta", "Pb", "Ta", "Ta", "Ta", "Ta", "Ta"], "cell": [[9.348517, 0.0, 0.0], [0.0, 5.481054, 0.0], [0.0, 0.0, 28.438871]], "positions": [[5.856868, 3.052964, 22.229517], [8.193801, 1.476211, 21.74974], [5.856868, 0.544371, 23.4961], [8.194144, 4.457614, 23.407703], [5.856868, 3.26987, 24.832927], [8.194089, 1.694907, 25.040648], [5.856868, 5.7701, 26.134295], [8.194014, 4.202444, 26.623675], [5.856868, 2.759859, 27.477797], [8.193112, 1.235658, 28.071899], [1.182609, 5.239567, 0.385684], [3.520703, 3.74135, 1.066353], [1.182609, 2.236761, 1.76677], [3.521347, 0.759836, 2.490619], [1.182609, 4.728654, 3.162603], [3.527532, 3.259014, 3.888306], [1.182609, 1.743503, 4.588062], [3.526097, 5.747248, 5.296355], [1.182609, 4.27372, 6.057935], [3.505997, 2.73545, 6.609685], [5.856868, 0.040624, 20.880254], [3.519032, 3.995954, 20.354731], [5.856868, 2.518114, 19.564465], [3.520209, 1.037731, 18.855937], [5.856868, -0.469869, 18.160444], [3.526882, 3.5415, 17.432052], [5.856868, 2.032943, 16.761752], [3.521301, 0.562597, 16.027902], [5.856868, 4.534034, 15.354142], [3.515452, 3.042421, 14.637185], [5.856868, 1.573422, 13.888267], [3.549692, 0.028903, 13.299215], [5.856868, 4.101363, 12.472523], [3.610117, 2.522107, 11.929833], [5.856868, 1.036155, 10.828364], [3.489067, 4.970561, 10.611684], [5.856868, 3.730077, 9.357246], [3.512645, 2.235627, 9.206288], [5.856868, 1.327931, 7.515166], [3.583187, 5.180678, 7.9752], [1.182609, 3.053746, 22.226553], [3.519935, 1.476211, 21.74974], [1.182609, 0.544691, 23.492468], [3.519591, 4.457614, 23.407703], [1.182609, 3.269042, 24.830982], [3.519646, 1.694907, 25.040648], [1.182609, 5.769045, 26.131576], [3.519721, 4.202444, 26.623675], [1.182609, 2.758081, 27.476468], [3.520624, 1.235658, 28.071899], [5.856868, 5.240723, 0.38776], [8.193032, 3.74135, 1.066353], [5.856868, 2.238901, 1.770521], [8.192389, 0.759836, 2.490619], [5.856868, 4.73573, 3.172838], [8.186204, 3.259014, 3.888306], [5.856868, 1.751536, 4.598578], [8.187638, 5.747248, 5.296355], [5.856868, 4.271677, 6.099907], [8.207738, 2.73545, 6.609685], [1.182609, 0.041237, 20.875915], [8.194704, 3.995954, 20.354731], [1.182609, 2.518159, 19.559756], [8.193526, 1.037731, 18.855937], [1.182609, -0.473637, 18.155622], [8.186854, 3.5415, 17.432052], [1.182609, 2.033184, 16.764544], [8.192435, 0.562597, 16.027902], [1.182609, 4.530861, 15.327317], [8.198283, 3.042421, 14.637185], [1.182609, 1.549216, 13.962958], [8.164043, 0.028903, 13.299215], [1.182609, 4.06118, 12.488998], [8.103618, 2.522107, 11.929833], [1.182609, 1.268, 10.882439], [8.224668, 4.970561, 10.611684], [1.182609, 3.907915, 8.967543], [8.201091, 2.235627, 9.206288], [1.182609, 1.269365, 7.469701], [8.130548, 5.180678, 7.9752]]}, "relaxed_by_dft_angstrom": {"symbols": ["Ta", "Ta", "Ta", "Ta", "Ta", "Ta", "Ta", "Ta", "Ta", "Ta", "Ta", "Ta", "Ta", "Ta", "Ta", "Ta", "Ta", "Ta", "Ta", "Ta", "Ta", "Ta", "Ta", "Ta", "Ta", "Ta", "Ta", "Ta", "Ta", "Ta", "Ta", "Ta", "Ta", "Ta", "Ta", "Ta", "Ta", "Ta", "Ta", "Ta", "Ta", "Ta", "Ta", "Ta", "Ta", "Ta", "Ta", "Ta", "Ta", "Ta", "Ta", "Ta", "Ta", "Ta", "Ta", "Ta", "Ta", "Ta", "Ta", "Ta", "Ta", "Ta", "Ta", "Ta", "Ta", "Ta", "Ta", "Ta", "Ta", "Ta", "Ta", "Ta", "Ta", "Ta", "Pb", "Ta", "Ta", "Ta", "Ta", "Ta"], "cell": [[9.348517, 0.0, 0.0], [0.0, 5.481054, 0.0], [0.0, 0.0, 28.438871]], "positions": [[5.856868, 3.042543, 22.251022], [8.193409, 1.488174, 21.765035], [5.856868, 0.541454, 23.522609], [8.194032, 4.442259, 23.413501], [5.856868, 3.26803, 24.851193], [8.194272, 1.681962, 24.985268], [5.856868, 5.75371, 26.119833], [8.194613, 4.196086, 26.620751], [5.856868, 2.74096, 27.470458], [8.195303, 1.229601, 28.084335], [1.182609, 5.225149, 0.380856], [3.518916, 3.735761, 1.080731], [1.182609, 2.230542, 1.779931], [3.518245, 0.744285, 2.485793], [1.182609, 4.713038, 3.176343], [3.525948, 3.231151, 3.882195], [1.182609, 1.71423, 4.594078], [3.527894, 5.705063, 5.26833], [1.182609, 4.231746, 6.010607], [3.51182, 2.695213, 6.616506], [5.856868, 0.045267, 20.901961], [3.520508, 4.014047, 20.302362], [5.856868, 2.539495, 19.550435], [3.520368, 1.05018, 18.856292], [5.856868, -0.446932, 18.152498], [3.527846, 3.552682, 17.450286], [5.856868, 2.04836, 16.760398], [3.52344, 0.577132, 16.036974], [5.856868, 4.544196, 15.360267], [3.518404, 3.075191, 14.635924], [5.856868, 1.586423, 13.895408], [3.544559, 0.079162, 13.269619], [5.856868, 4.14687, 12.479035], [3.613278, 2.589613, 11.905934], [5.856868, 1.116539, 10.869603], [3.518953, 4.996, 10.586065], [5.856868, 3.753323, 9.352736], [3.506915, 2.211743, 9.21377], [5.856868, 1.29808, 7.542867], [3.573175, 5.139337, 7.964823], [1.182609, 3.049671, 22.245928], [3.520326, 1.488174, 21.765035], [1.182609, 0.547618, 23.512321], [3.519703, 4.442259, 23.413501], [1.182609, 3.265228, 24.846993], [3.519464, 1.681962, 24.985268], [1.182609, 5.749165, 26.113116], [3.519123, 4.196086, 26.620751], [1.182609, 2.739046, 27.467384], [3.518432, 1.229601, 28.084335], [5.856868, 5.229227, 0.38512], [8.19482, 3.735761, 1.080731], [5.856868, 2.232574, 1.783797], [8.19549, 0.744285, 2.485793], [5.856868, 4.723542, 3.176108], [8.187787, 3.231151, 3.882195], [5.856868, 1.725616, 4.601436], [8.185842, 5.705063, 5.26833], [5.856868, 4.2435, 6.024146], [8.201916, 2.695213, 6.616506], [1.182609, 0.04268, 20.896629], [8.193228, 4.014047, 20.302362], [1.182609, 2.539721, 19.544469], [8.193367, 1.05018, 18.856292], [1.182609, -0.449024, 18.149007], [8.18589, 3.552682, 17.450286], [1.182609, 2.055963, 16.778324], [8.190295, 0.577132, 16.036974], [1.182609, 4.559226, 15.337485], [8.195331, 3.075191, 14.635924], [1.182609, 1.597606, 14.004576], [8.169177, 0.079162, 13.269619], [1.182609, 4.070829, 12.498581], [8.100458, 2.589613, 11.905934], [1.182609, 1.25854, 10.943229], [8.194783, 4.996, 10.586065], [1.182609, 3.880991, 8.99632], [8.20682, 2.211743, 9.21377], [1.182609, 1.214411, 7.530686], [8.14056, 5.139337, 7.964823]]}}, {"cell": "clean Σ5(310) tilt boundary", "k_mesh": [3, 3, 2], "energy_eV": -1073966.1591123475, "stress_GPa": [[4.445, -0.6152, -0.0], [-0.6152, 2.4712, -0.0], [-0.0, -0.0, -0.3537]], "total_site_moment_bohr_magnetons": 0.0, "start_made_by": "relaxation in the learned potential PET-OMat", "start_angstrom": {"symbols": ["Ta", "Ta", "Ta", "Ta", "Ta", "Ta", "Ta", "Ta", "Ta", "Ta", "Ta", "Ta", "Ta", "Ta", "Ta", "Ta", "Ta", "Ta", "Ta", "Ta", "Ta", "Ta", "Ta", "Ta", "Ta", "Ta", "Ta", "Ta", "Ta", "Ta", "Ta", "Ta", "Ta", "Ta", "Ta", "Ta", "Ta", "Ta", "Ta", "Ta", "Ta", "Ta", "Ta", "Ta", "Ta", "Ta", "Ta", "Ta", "Ta", "Ta", "Ta", "Ta", "Ta", "Ta", "Ta", "Ta", "Ta", "Ta", "Ta", "Ta", "Ta", "Ta", "Ta", "Ta", "Ta", "Ta", "Ta", "Ta", "Ta", "Ta", "Ta", "Ta", "Ta", "Ta", "Ta", "Ta", "Ta", "Ta", "Ta", "Ta", "Ta", "Ta", "Ta", "Ta", "Ta", "Ta", "Ta", "Ta", "Ta", "Ta", "Ta", "Ta", "Ta", "Ta", "Ta", "Ta", "Ta", "Ta", "Ta", "Ta", "Ta", "Ta", "Ta", "Ta", "Ta", "Ta", "Ta", "Ta"], "cell": [[9.9156, 0.0, 0.0], [0.0, 10.45196, 0.0], [0.0, 0.0, 19.384134]], "positions": [[1.905677, 3.169323, 15.113275], [3.270764, 1.072866, 16.340495], [3.306898, 4.195458, 17.277204], [1.675744, 2.128927, 18.342843], [9.922451, 0.007897, 19.390489], [3.295758, 3.112848, 1.054], [1.664604, 1.046316, 2.11964], [1.700738, 4.168909, 3.056348], [3.065825, 2.072451, 4.283569], [1.079377, 0.556333, 13.975636], [4.097064, 3.685856, 12.748415], [2.480598, 1.582468, 11.811707], [2.502044, 4.741917, 10.746067], [0.833151, 2.620887, 9.698422], [2.469458, 0.499858, 8.650776], [2.490904, 3.659306, 7.585136], [0.874438, 1.555919, 6.648428], [3.892125, 4.685441, 5.421208], [3.558277, 8.395303, 15.113275], [4.923364, 6.298846, 16.340495], [4.959498, 9.421438, 17.277204], [3.328344, 7.354907, 18.342843], [1.659451, 5.233877, 19.390489], [4.948358, 8.338828, 1.054], [3.317204, 6.272296, 2.11964], [3.353338, 9.394889, 3.056348], [4.718425, 7.298431, 4.283569], [2.731977, 5.782313, 13.975636], [5.749664, 8.911836, 12.748415], [4.133198, 6.808448, 11.811707], [4.154644, 9.967897, 10.746067], [2.485751, 7.846867, 9.698422], [4.122058, 5.725838, 8.650776], [4.143504, 8.885286, 7.585136], [2.527038, 6.781899, 6.648428], [5.544725, 9.911421, 5.421208], [5.210877, 3.169323, 15.113275], [6.575964, 1.072866, 16.340495], [6.612098, 4.195458, 17.277204], [4.980944, 2.128927, 18.342843], [3.312051, 0.007897, 19.390489], [6.600958, 3.112848, 1.054], [4.969804, 1.046316, 2.11964], [5.005938, 4.168909, 3.056348], [6.371025, 2.072451, 4.283569], [4.384577, 0.556333, 13.975636], [7.402264, 3.685856, 12.748415], [5.785798, 1.582468, 11.811707], [5.807244, 4.741917, 10.746067], [4.138351, 2.620887, 9.698422], [5.774658, 0.499858, 8.650776], [5.796104, 3.659306, 7.585136], [4.179638, 1.555919, 6.648428], [7.197325, 4.685441, 5.421208], [6.863477, 8.395303, 15.113275], [8.228564, 6.298846, 16.340495], [8.264698, 9.421438, 17.277204], [6.633544, 7.354907, 18.342843], [4.964651, 5.233877, 19.390489], [8.253558, 8.338828, 1.054], [6.622404, 6.272296, 2.11964], [6.658538, 9.394889, 3.056348], [8.023625, 7.298431, 4.283569], [6.037177, 5.782313, 13.975636], [9.054864, 8.911836, 12.748415], [7.438398, 6.808448, 11.811707], [7.459844, 9.967897, 10.746067], [5.790951, 7.846867, 9.698422], [7.427258, 5.725838, 8.650776], [7.448704, 8.885286, 7.585136], [5.832238, 6.781899, 6.648428], [8.849925, 9.911421, 5.421208], [8.516077, 3.169323, 15.113275], [9.881164, 1.072866, 16.340495], [9.917298, 4.195458, 17.277204], [8.286144, 2.128927, 18.342843], [6.617251, 0.007897, 19.390489], [9.906158, 3.112848, 1.054], [8.275004, 1.046316, 2.11964], [8.311138, 4.168909, 3.056348], [9.676225, 2.072451, 4.283569], [7.689777, 0.556333, 13.975636], [0.791864, 3.685856, 12.748415], [9.090998, 1.582468, 11.811707], [9.112444, 4.741917, 10.746067], [7.443551, 2.620887, 9.698422], [9.079858, 0.499858, 8.650776], [9.101304, 3.659306, 7.585136], [7.484838, 1.555919, 6.648428], [0.586925, 4.685441, 5.421208], [0.253077, 8.395303, 15.113275], [1.618164, 6.298846, 16.340495], [1.654298, 9.421438, 17.277204], [0.023144, 7.354907, 18.342843], [8.269851, 5.233877, 19.390489], [1.643158, 8.338828, 1.054], [9.927604, 6.272296, 2.11964], [0.048138, 9.394889, 3.056348], [1.413225, 7.298431, 4.283569], [9.342377, 5.782313, 13.975636], [2.444464, 8.911836, 12.748415], [0.827998, 6.808448, 11.811707], [0.849444, 9.967897, 10.746067], [9.096151, 7.846867, 9.698422], [0.816858, 5.725838, 8.650776], [0.838304, 8.885286, 7.585136], [9.137438, 6.781899, 6.648428], [2.239525, 9.911421, 5.421208]]}, "relaxed_by_dft_angstrom": {"symbols": ["Ta", "Ta", "Ta", "Ta", "Ta", "Ta", "Ta", "Ta", "Ta", "Ta", "Ta", "Ta", "Ta", "Ta", "Ta", "Ta", "Ta", "Ta", "Ta", "Ta", "Ta", "Ta", "Ta", "Ta", "Ta", "Ta", "Ta", "Ta", "Ta", "Ta", "Ta", "Ta", "Ta", "Ta", "Ta", "Ta", "Ta", "Ta", "Ta", "Ta", "Ta", "Ta", "Ta", "Ta", "Ta", "Ta", "Ta", "Ta", "Ta", "Ta", "Ta", "Ta", "Ta", "Ta", "Ta", "Ta", "Ta", "Ta", "Ta", "Ta", "Ta", "Ta", "Ta", "Ta", "Ta", "Ta", "Ta", "Ta", "Ta", "Ta", "Ta", "Ta", "Ta", "Ta", "Ta", "Ta", "Ta", "Ta", "Ta", "Ta", "Ta", "Ta", "Ta", "Ta", "Ta", "Ta", "Ta", "Ta", "Ta", "Ta", "Ta", "Ta", "Ta", "Ta", "Ta", "Ta", "Ta", "Ta", "Ta", "Ta", "Ta", "Ta", "Ta", "Ta", "Ta", "Ta", "Ta", "Ta"], "cell": [[9.9156, 0.0, 0.0], [0.0, 10.45196, 0.0], [0.0, 0.0, 19.384134]], "positions": [[1.894236, 3.07881, 15.076923], [3.283706, 1.064273, 16.367725], [3.313852, 4.16955, 17.258926], [1.668382, 2.124021, 18.364263], [9.922451, 0.007897, 19.390489], [3.30312, 3.117753, 1.03258], [1.65765, 1.072225, 2.137918], [1.687796, 4.177501, 3.029118], [3.077266, 2.162964, 4.31992], [1.067936, 0.46582, 14.011987], [4.110006, 3.677263, 12.721185], [2.487552, 1.55656, 11.829985], [2.494682, 4.737011, 10.724647], [0.833151, 2.620887, 9.698422], [2.47682, 0.504763, 8.672196], [2.48395, 3.685215, 7.566859], [0.861496, 1.564511, 6.675658], [3.903566, 4.775954, 5.384856], [3.546836, 8.30479, 15.076923], [4.936306, 6.290253, 16.367725], [4.966452, 9.39553, 17.258926], [3.320982, 7.350001, 18.364263], [1.659451, 5.233877, 19.390489], [4.95572, 8.343733, 1.03258], [3.31025, 6.298205, 2.137918], [3.340396, 9.403481, 3.029118], [4.729866, 7.388944, 4.31992], [2.720536, 5.6918, 14.011987], [5.762606, 8.903243, 12.721185], [4.140152, 6.78254, 11.829985], [4.147282, 9.962991, 10.724647], [2.485751, 7.846867, 9.698422], [4.12942, 5.730743, 8.672196], [4.13655, 8.911195, 7.566859], [2.514096, 6.790491, 6.675658], [5.556166, 10.001934, 5.384856], [5.199436, 3.07881, 15.076923], [6.588906, 1.064273, 16.367725], [6.619052, 4.16955, 17.258926], [4.973582, 2.124021, 18.364263], [3.312051, 0.007897, 19.390489], [6.60832, 3.117753, 1.03258], [4.96285, 1.072225, 2.137918], [4.992996, 4.177501, 3.029118], [6.382466, 2.162964, 4.31992], [4.373136, 0.46582, 14.011987], [7.415206, 3.677263, 12.721185], [5.792752, 1.55656, 11.829985], [5.799882, 4.737011, 10.724647], [4.138351, 2.620887, 9.698422], [5.78202, 0.504763, 8.672196], [5.78915, 3.685215, 7.566859], [4.166696, 1.564511, 6.675658], [7.208766, 4.775954, 5.384856], [6.852036, 8.30479, 15.076923], [8.241506, 6.290253, 16.367725], [8.271652, 9.39553, 17.258926], [6.626182, 7.350001, 18.364263], [4.964651, 5.233877, 19.390489], [8.26092, 8.343733, 1.03258], [6.61545, 6.298205, 2.137918], [6.645596, 9.403481, 3.029118], [8.035066, 7.388944, 4.31992], [6.025736, 5.6918, 14.011987], [9.067806, 8.903243, 12.721185], [7.445352, 6.78254, 11.829985], [7.452482, 9.962991, 10.724647], [5.790951, 7.846867, 9.698422], [7.43462, 5.730743, 8.672196], [7.44175, 8.911195, 7.566859], [5.819296, 6.790491, 6.675658], [8.861366, 10.001934, 5.384856], [8.504636, 3.07881, 15.076923], [9.894106, 1.064273, 16.367725], [9.924252, 4.16955, 17.258926], [8.278782, 2.124021, 18.364263], [6.617251, 0.007897, 19.390489], [9.91352, 3.117753, 1.03258], [8.26805, 1.072225, 2.137918], [8.298196, 4.177501, 3.029118], [9.687666, 2.162964, 4.31992], [7.678336, 0.46582, 14.011987], [0.804806, 3.677263, 12.721185], [9.097952, 1.55656, 11.829985], [9.105082, 4.737011, 10.724647], [7.443551, 2.620887, 9.698422], [9.08722, 0.504763, 8.672196], [9.09435, 3.685215, 7.566859], [7.471896, 1.564511, 6.675658], [0.598366, 4.775954, 5.384856], [0.241636, 8.30479, 15.076923], [1.631106, 6.290253, 16.367725], [1.661252, 9.39553, 17.258926], [0.015782, 7.350001, 18.364263], [8.269851, 5.233877, 19.390489], [1.65052, 8.343733, 1.03258], [9.92065, 6.298205, 2.137918], [0.035196, 9.403481, 3.029118], [1.424666, 7.388944, 4.31992], [9.330936, 5.6918, 14.011987], [2.457406, 8.903243, 12.721185], [0.834952, 6.78254, 11.829985], [0.842082, 9.962991, 10.724647], [9.096151, 7.846867, 9.698422], [0.82422, 5.730743, 8.672196], [0.83135, 8.911195, 7.566859], [9.124496, 6.790491, 6.675658], [2.250966, 10.001934, 5.384856]]}}, {"cell": "Σ5(310) tilt boundary with one Pb", "site": "in place of one Ta, 0.1 Å from site 2, 13 neighbours at 2.82–3.74 Å and the next at 4.45", "energy_from_the_grain_eV": -0.314, "k_mesh": [3, 3, 2], "energy_eV": -1075942.43031294, "stress_GPa": [[3.414, -0.4015, 0.1983], [-0.4015, 1.5715, 0.0733], [0.1983, 0.0733, -0.9784]], "total_site_moment_bohr_magnetons": 0.0, "start_made_by": "relaxation in the learned potential PET-OMat", "start_angstrom": {"symbols": ["Ta", "Ta", "Ta", "Ta", "Ta", "Ta", "Ta", "Ta", "Ta", "Ta", "Ta", "Ta", "Ta", "Ta", "Ta", "Ta", "Pb", "Ta", "Ta", "Ta", "Ta", "Ta", "Ta", "Ta", "Ta", "Ta", "Ta", "Ta", "Ta", "Ta", "Ta", "Ta", "Ta", "Ta", "Ta", "Ta", "Ta", "Ta", "Ta", "Ta", "Ta", "Ta", "Ta", "Ta", "Ta", "Ta", "Ta", "Ta", "Ta", "Ta", "Ta", "Ta", "Ta", "Ta", "Ta", "Ta", "Ta", "Ta", "Ta", "Ta", "Ta", "Ta", "Ta", "Ta", "Ta", "Ta", "Ta", "Ta", "Ta", "Ta", "Ta", "Ta", "Ta", "Ta", "Ta", "Ta", "Ta", "Ta", "Ta", "Ta", "Ta", "Ta", "Ta", "Ta", "Ta", "Ta", "Ta", "Ta", "Ta", "Ta", "Ta", "Ta", "Ta", "Ta", "Ta", "Ta", "Ta", "Ta", "Ta", "Ta", "Ta", "Ta", "Ta", "Ta", "Ta", "Ta", "Ta", "Ta"], "cell": [[9.9156, 0.0, 0.0], [0.0, 10.45196, 0.0], [0.0, 0.0, 19.384134]], "positions": [[1.906157, 3.072858, 15.085785], [3.286606, 1.061199, 16.377413], [3.3152, 4.169751, 17.266371], [1.670719, 2.124568, 18.359129], [9.926291, 0.005395, 19.380042], [3.312463, 3.117282, 1.048987], [1.642907, 1.090248, 2.136438], [1.703512, 4.142212, 3.067359], [3.341518, 2.114471, 4.202282], [1.073078, 0.465864, 14.026354], [4.100352, 3.675392, 12.731625], [2.472285, 1.556414, 11.834508], [2.479925, 4.727211, 10.729621], [0.820229, 2.62041, 9.73845], [2.52492, 0.453472, 8.778916], [2.48668, 3.748465, 7.586402], [0.841536, 1.519669, 6.653988], [3.836183, 4.827397, 5.373255], [3.554411, 8.302077, 15.087497], [4.936775, 6.286794, 16.374884], [4.969375, 9.39198, 17.260892], [3.322137, 7.345782, 18.367161], [1.662937, 5.232729, 19.387255], [4.967062, 8.334926, 1.023536], [3.314635, 6.277189, 2.14716], [3.341298, 9.43404, 2.985393], [4.622742, 7.478255, 4.360719], [2.723981, 5.686826, 14.026985], [5.759498, 8.899414, 12.741232], [4.131574, 6.773407, 11.844612], [4.150854, 9.948541, 10.767454], [2.47775, 7.850922, 9.720992], [4.141612, 5.747987, 8.688014], [4.163747, 8.896212, 7.585692], [2.496312, 6.817021, 6.712139], [5.518278, 10.091048, 5.36582], [5.193817, 3.08476, 15.083503], [6.58752, 1.06353, 16.365191], [6.61926, 4.169088, 17.258645], [4.975762, 2.126873, 18.3592], [3.308428, 0.006173, 19.382754], [6.605178, 3.125774, 1.010956], [5.013148, 1.062655, 2.108587], [5.015306, 4.172033, 3.057241], [6.520716, 2.141588, 4.258261], [4.355002, 0.474896, 14.020606], [7.406709, 3.677338, 12.736589], [5.785203, 1.559928, 11.854572], [5.788465, 4.735378, 10.740883], [4.124623, 2.627516, 9.710406], [5.774538, 0.516033, 8.694129], [5.763511, 3.701108, 7.569801], [4.145662, 1.578116, 6.723855], [7.317268, 4.741619, 5.437817], [6.856288, 8.302711, 15.087123], [8.242201, 6.286543, 16.377008], [8.274035, 9.394669, 17.257114], [6.626134, 7.348563, 18.367813], [4.960706, 5.234995, 19.395481], [8.265017, 8.334062, 1.031632], [6.591328, 6.314113, 2.149247], [6.656849, 9.36418, 3.045144], [8.123684, 7.356011, 4.304382], [6.02034, 5.696794, 14.02159], [9.060818, 8.892272, 12.748986], [7.442486, 6.775301, 11.841537], [7.429968, 9.949488, 10.764621], [5.785812, 7.836755, 9.710796], [7.404286, 5.752546, 8.684743], [7.429722, 8.937303, 7.56535], [5.832356, 6.783801, 6.640909], [8.746708, 10.020968, 5.304709], [8.501612, 3.083472, 15.085093], [9.893934, 1.063534, 16.365386], [9.930559, 4.166382, 17.260106], [8.282713, 2.126048, 18.348316], [6.621368, 0.001831, 19.374797], [9.932656, 3.120359, 1.02832], [8.276993, 1.05248, 2.094733], [8.260797, 4.222904, 2.98177], [9.675291, 2.264806, 4.159581], [7.682429, 0.471488, 14.0233], [0.794785, 3.678453, 12.748207], [9.093086, 1.55438, 11.841138], [9.100088, 4.728252, 10.735846], [7.423574, 2.627216, 9.724921], [9.02132, 0.478756, 8.773345], [9.057798, 3.750623, 7.632268], [7.453661, 1.591927, 6.708516], [0.481952, 4.892075, 5.350702], [0.244814, 8.301877, 15.088815], [1.634698, 6.286395, 16.373542], [1.66353, 9.393433, 17.261046], [0.017487, 7.347665, 18.364101], [8.271938, 5.234517, 19.3794], [1.641364, 8.335361, 1.021803], [9.94338, 6.292375, 2.126895], [0.045026, 9.406919, 3.025407], [1.464798, 7.390799, 4.313438], [9.32052, 5.696936, 14.022242], [2.448083, 8.888891, 12.751636], [0.830346, 6.774595, 11.850654], [0.836877, 9.951305, 10.757202], [9.09299, 7.8625, 9.70913], [0.817821, 5.734991, 8.702687], [0.824384, 8.942921, 7.585505], [9.125608, 6.8378, 6.72288], [2.42633, 9.863964, 5.417377]]}, "relaxed_by_dft_angstrom": {"symbols": ["Ta", "Ta", "Ta", "Ta", "Ta", "Ta", "Ta", "Ta", "Ta", "Ta", "Ta", "Ta", "Ta", "Ta", "Ta", "Ta", "Pb", "Ta", "Ta", "Ta", "Ta", "Ta", "Ta", "Ta", "Ta", "Ta", "Ta", "Ta", "Ta", "Ta", "Ta", "Ta", "Ta", "Ta", "Ta", "Ta", "Ta", "Ta", "Ta", "Ta", "Ta", "Ta", "Ta", "Ta", "Ta", "Ta", "Ta", "Ta", "Ta", "Ta", "Ta", "Ta", "Ta", "Ta", "Ta", "Ta", "Ta", "Ta", "Ta", "Ta", "Ta", "Ta", "Ta", "Ta", "Ta", "Ta", "Ta", "Ta", "Ta", "Ta", "Ta", "Ta", "Ta", "Ta", "Ta", "Ta", "Ta", "Ta", "Ta", "Ta", "Ta", "Ta", "Ta", "Ta", "Ta", "Ta", "Ta", "Ta", "Ta", "Ta", "Ta", "Ta", "Ta", "Ta", "Ta", "Ta", "Ta", "Ta", "Ta", "Ta", "Ta", "Ta", "Ta", "Ta", "Ta", "Ta", "Ta", "Ta"], "cell": [[9.9156, 0.0, 0.0], [0.0, 10.45196, 0.0], [0.0, 0.0, 19.384134]], "positions": [[2.017761, 3.03141, 15.082695], [3.313763, 1.051951, 16.415809], [3.309637, 4.215327, 17.285586], [1.678725, 2.149864, 18.375126], [9.938897, 0.042218, 19.399381], [3.326595, 3.137839, 1.067885], [1.660488, 1.126981, 2.148122], [1.757368, 4.176436, 3.101251], [3.411587, 2.09551, 4.185287], [1.087452, 0.470971, 14.011483], [4.110275, 3.636375, 12.708868], [2.430844, 1.571205, 11.806171], [2.462751, 4.709189, 10.731616], [0.806959, 2.597369, 9.727169], [2.50241, 0.419573, 8.766515], [2.449729, 3.715727, 7.549177], [0.830827, 1.459539, 6.649513], [3.809935, 4.811668, 5.377997], [3.479793, 8.326644, 15.100286], [4.940834, 6.309251, 16.348045], [5.006851, 9.39238, 17.234927], [3.332833, 7.373931, 18.342519], [1.68524, 5.245383, 19.384029], [4.986088, 8.36085, 1.026157], [3.337858, 6.294102, 2.119543], [3.349204, 9.489798, 2.983358], [4.596095, 7.477878, 4.320726], [2.81407, 5.638187, 14.039402], [5.718996, 8.906558, 12.804538], [4.130826, 6.767714, 11.837325], [4.159448, 9.928774, 10.791079], [2.466863, 7.80993, 9.726098], [4.131321, 5.717287, 8.664461], [4.166185, 8.849918, 7.617066], [2.485811, 6.82857, 6.703379], [5.505917, 10.049772, 5.402986], [5.108925, 3.149985, 15.128], [6.572591, 1.086852, 16.331648], [6.608464, 4.194864, 17.271253], [5.00326, 2.1508, 18.358083], [3.331301, 0.026229, 19.380156], [6.618992, 3.139895, 1.019715], [5.050459, 1.070898, 2.086845], [5.055745, 4.207325, 3.074367], [6.562917, 2.099399, 4.230656], [4.225268, 0.537611, 13.98779], [7.401935, 3.665494, 12.70633], [5.786789, 1.535868, 11.862915], [5.776781, 4.709444, 10.716823], [4.102135, 2.604675, 9.69966], [5.754778, 0.489191, 8.700978], [5.73452, 3.670567, 7.547385], [4.105548, 1.553873, 6.727339], [7.352114, 4.674638, 5.451677], [6.96826, 8.255247, 15.089014], [8.274447, 6.269831, 16.419029], [8.26395, 9.442889, 17.282637], [6.633052, 7.374104, 18.366671], [4.979371, 5.264706, 19.396851], [8.27955, 8.359826, 1.049529], [6.592907, 6.35021, 2.142564], [6.671174, 9.387332, 3.076027], [8.203691, 7.332005, 4.269332], [6.05472, 5.685248, 14.009186], [9.084299, 8.855193, 12.725039], [7.398419, 6.789767, 11.812505], [7.405558, 9.934517, 10.783079], [5.773714, 7.81599, 9.720953], [7.367328, 5.722007, 8.667694], [7.397156, 8.908785, 7.582707], [5.834412, 6.764125, 6.60153], [8.671643, 10.026176, 5.294904], [8.434886, 3.107146, 15.08933], [9.896228, 1.08944, 16.352396], [9.96928, 4.165313, 17.235054], [8.295091, 2.154386, 18.342949], [6.645017, 0.02211, 19.378375], [9.963144, 3.144498, 1.051194], [8.312075, 1.062417, 2.116408], [8.270233, 4.289093, 2.967885], [9.59885, 2.327615, 4.228228], [7.774633, 0.412723, 14.041535], [0.750244, 3.689213, 12.811181], [9.093497, 1.547653, 11.840494], [9.103519, 4.712758, 10.737126], [7.420137, 2.59546, 9.71535], [9.003682, 0.432613, 8.761775], [9.063416, 3.707414, 7.631162], [7.423037, 1.586901, 6.718585], [0.428725, 4.937084, 5.342766], [0.144183, 8.377862, 15.141824], [1.619178, 6.313838, 16.334791], [1.650302, 9.422926, 17.272884], [0.045505, 7.375405, 18.360336], [8.295363, 5.252162, 19.375694], [1.657554, 8.371882, 1.024016], [9.991272, 6.304611, 2.097492], [0.089551, 9.427585, 3.037542], [1.503048, 7.36669, 4.267276], [9.185216, 5.766521, 13.989491], [2.437412, 8.8794, 12.729594], [0.839022, 6.736123, 11.863113], [0.828449, 9.93346, 10.746162], [9.083698, 7.830801, 9.712064], [0.812449, 5.696529, 8.690167], [0.802962, 8.901233, 7.585547], [9.058489, 6.813729, 6.747096], [2.483247, 9.804905, 5.462314]]}}, {"cell": "Σ5(310) tilt boundary with one Pb", "site": "in place of one Ta, 0.1 Å from site 3, 14 neighbours at 2.91–3.89 Å and the next at 4.51", "energy_from_the_grain_eV": -0.089, "k_mesh": [3, 3, 2], "energy_eV": -1075942.2046449215, "stress_GPa": [[3.5696, -0.5383, 0.1974], [-0.5383, 1.7022, -0.13], [0.1974, -0.13, -0.9808]], "total_site_moment_bohr_magnetons": 0.0, "start_made_by": "relaxation in the learned potential PET-OMat", "start_angstrom": {"symbols": ["Ta", "Ta", "Ta", "Ta", "Ta", "Ta", "Ta", "Ta", "Ta", "Ta", "Ta", "Ta", "Ta", "Ta", "Ta", "Ta", "Ta", "Ta", "Ta", "Ta", "Ta", "Ta", "Ta", "Ta", "Ta", "Ta", "Ta", "Ta", "Ta", "Ta", "Ta", "Ta", "Ta", "Ta", "Ta", "Ta", "Ta", "Ta", "Ta", "Ta", "Ta", "Ta", "Ta", "Ta", "Ta", "Ta", "Ta", "Ta", "Ta", "Ta", "Ta", "Ta", "Ta", "Ta", "Ta", "Ta", "Ta", "Ta", "Ta", "Ta", "Ta", "Ta", "Ta", "Ta", "Ta", "Pb", "Ta", "Ta", "Ta", "Ta", "Ta", "Ta", "Ta", "Ta", "Ta", "Ta", "Ta", "Ta", "Ta", "Ta", "Ta", "Ta", "Ta", "Ta", "Ta", "Ta", "Ta", "Ta", "Ta", "Ta", "Ta", "Ta", "Ta", "Ta", "Ta", "Ta", "Ta", "Ta", "Ta", "Ta", "Ta", "Ta", "Ta", "Ta", "Ta", "Ta", "Ta", "Ta"], "cell": [[9.9156, 0.0, 0.0], [0.0, 10.45196, 0.0], [0.0, 0.0, 19.384134]], "positions": [[1.805919, 3.132817, 15.112476], [3.261523, 1.112198, 16.367548], [3.30845, 4.181885, 17.264951], [1.650198, 2.153222, 18.364752], [9.907269, 0.030219, 19.39878], [3.287298, 3.139233, 1.035242], [1.648319, 1.094917, 2.142071], [1.683753, 4.196236, 3.026821], [3.070903, 2.17739, 4.326519], [1.123513, 0.451097, 14.041805], [4.107663, 3.668489, 12.750879], [2.513438, 1.527212, 11.838323], [2.524659, 4.730803, 10.72703], [0.874052, 2.576827, 9.684333], [2.493217, 0.491056, 8.67022], [2.501744, 3.669148, 7.554365], [0.868871, 1.560315, 6.668932], [3.957544, 4.747865, 5.399108], [3.497029, 8.357665, 15.1186], [4.899497, 6.333744, 16.402106], [4.920951, 9.438424, 17.303792], [3.299319, 7.374041, 18.392281], [1.640447, 5.256163, 19.403796], [4.941197, 8.362743, 1.048965], [3.291639, 6.325022, 2.149592], [3.33246, 9.415067, 3.034859], [4.733234, 7.396675, 4.330822], [2.703534, 5.735917, 14.011435], [5.745273, 8.906418, 12.733706], [4.172058, 6.746416, 11.83181], [4.168205, 9.934758, 10.729416], [2.503193, 7.821022, 9.707879], [4.142528, 5.714174, 8.662504], [4.137956, 8.897811, 7.550462], [2.531371, 6.762956, 6.645943], [5.573461, 10.003528, 5.386936], [5.262623, 3.019024, 15.06946], [6.590673, 1.06593, 16.418969], [6.602825, 4.209309, 17.255463], [4.952206, 2.154742, 18.382465], [3.292835, 0.034924, 19.409522], [6.598431, 3.141355, 1.034927], [4.950177, 1.093705, 2.147999], [4.983087, 4.199531, 3.017828], [6.35566, 2.19464, 4.334207], [4.414863, 0.420818, 14.057769], [7.431972, 3.67123, 12.704814], [5.799603, 1.54787, 11.836967], [5.759749, 4.641655, 10.679482], [4.138758, 2.58349, 9.697317], [5.800563, 0.481354, 8.672746], [5.816441, 3.672627, 7.576292], [4.186741, 1.560828, 6.671935], [7.210935, 4.774989, 5.378303], [6.683811, 8.402818, 15.192931], [8.213593, 6.340421, 16.341519], [8.267992, 9.413604, 17.272906], [6.613434, 7.376329, 18.373609], [4.950544, 5.252727, 19.402363], [8.247107, 8.363278, 1.039428], [6.605109, 6.319047, 2.142155], [6.637982, 9.421268, 3.029329], [8.029745, 7.407779, 4.321457], [6.039097, 5.568368, 14.156304], [9.117156, 8.990866, 12.7557], [7.534291, 6.718403, 11.843029], [7.469061, 9.956346, 10.719541], [5.766438, 7.85184, 9.63902], [7.45455, 5.719575, 8.660154], [7.456299, 8.90248, 7.558649], [5.83721, 6.781237, 6.682222], [8.879047, 9.999726, 5.384766], [8.457157, 3.078136, 15.086859], [9.882043, 1.087906, 16.368418], [9.893136, 4.210715, 17.2592], [8.272169, 2.154448, 18.379936], [6.605029, 0.036164, 19.416024], [9.901269, 3.140497, 1.035669], [8.252976, 1.098409, 2.146064], [8.291412, 4.195622, 3.025596], [9.681595, 2.183846, 4.324377], [7.620491, 0.482506, 14.023957], [0.820524, 3.646245, 12.695365], [9.102895, 1.527626, 11.828694], [9.189376, 4.640594, 10.650185], [7.454597, 2.598585, 9.687134], [9.096968, 0.483385, 8.670225], [9.107597, 3.677533, 7.567383], [7.486843, 1.555948, 6.663448], [0.610722, 4.77333, 5.384085], [0.259735, 8.28049, 15.085925], [1.637273, 6.299535, 16.392914], [1.636249, 9.432326, 17.270833], [-0.013134, 7.371624, 18.369555], [8.255465, 5.257061, 19.400185], [1.63431, 8.365501, 1.041942], [9.908622, 6.318565, 2.141493], [0.027721, 9.42963, 3.023271], [1.384387, 7.422575, 4.332116], [9.490605, 5.586323, 14.126103], [2.469455, 8.853345, 12.712561], [0.837656, 6.778688, 11.824658], [0.856638, 9.944591, 10.729627], [9.182233, 7.866287, 9.606113], [0.857022, 5.715528, 8.653208], [0.859251, 8.896301, 7.537472], [9.125951, 6.77519, 6.671394], [2.270429, 10.008471, 5.393059]]}, "relaxed_by_dft_angstrom": {"symbols": ["Ta", "Ta", "Ta", "Ta", "Ta", "Ta", "Ta", "Ta", "Ta", "Ta", "Ta", "Ta", "Ta", "Ta", "Ta", "Ta", "Ta", "Ta", "Ta", "Ta", "Ta", "Ta", "Ta", "Ta", "Ta", "Ta", "Ta", "Ta", "Ta", "Ta", "Ta", "Ta", "Ta", "Ta", "Ta", "Ta", "Ta", "Ta", "Ta", "Ta", "Ta", "Ta", "Ta", "Ta", "Ta", "Ta", "Ta", "Ta", "Ta", "Ta", "Ta", "Ta", "Ta", "Ta", "Ta", "Ta", "Ta", "Ta", "Ta", "Ta", "Ta", "Ta", "Ta", "Ta", "Ta", "Pb", "Ta", "Ta", "Ta", "Ta", "Ta", "Ta", "Ta", "Ta", "Ta", "Ta", "Ta", "Ta", "Ta", "Ta", "Ta", "Ta", "Ta", "Ta", "Ta", "Ta", "Ta", "Ta", "Ta", "Ta", "Ta", "Ta", "Ta", "Ta", "Ta", "Ta", "Ta", "Ta", "Ta", "Ta", "Ta", "Ta", "Ta", "Ta", "Ta", "Ta", "Ta", "Ta"], "cell": [[9.9156, 0.0, 0.0], [0.0, 10.45196, 0.0], [0.0, 0.0, 19.384134]], "positions": [[1.75586, 3.152514, 15.119589], [3.234411, 1.090578, 16.339795], [3.316452, 4.151379, 17.257497], [1.647582, 2.131641, 18.349984], [9.904545, 0.004588, 19.393606], [3.295388, 3.117786, 1.030065], [1.669616, 1.046709, 2.126987], [1.664644, 4.201099, 2.983329], [2.966829, 2.225975, 4.332345], [1.146081, 0.443449, 14.039116], [4.100213, 3.695683, 12.779008], [2.531931, 1.545561, 11.847771], [2.53825, 4.751072, 10.736262], [0.883359, 2.589271, 9.685843], [2.506422, 0.51288, 8.666401], [2.536175, 3.667611, 7.576839], [0.847438, 1.593621, 6.70342], [3.922384, 4.765262, 5.399795], [3.474772, 8.378553, 15.158695], [4.891294, 6.300693, 16.40868], [4.895025, 9.436938, 17.34057], [3.295382, 7.354423, 18.400781], [1.63455, 5.237974, 19.407214], [4.924846, 8.334294, 1.058227], [3.305214, 6.301906, 2.15062], [3.351092, 9.382806, 3.079339], [4.836773, 7.332601, 4.291771], [2.628301, 5.794342, 13.973229], [5.772982, 8.935165, 12.718207], [4.178673, 6.777259, 11.83243], [4.170931, 9.959985, 10.720049], [2.500032, 7.847988, 9.697901], [4.143483, 5.735614, 8.671909], [4.115208, 8.937313, 7.531594], [2.531782, 6.776261, 6.669606], [5.707025, 9.942459, 5.419374], [5.331126, 3.008825, 15.063953], [6.586483, 1.026055, 16.424318], [6.605555, 4.192894, 17.271455], [4.944289, 2.134785, 18.379835], [3.288052, 0.017053, 19.416935], [6.601865, 3.117446, 1.053726], [4.922302, 1.091111, 2.173204], [4.983002, 4.176955, 3.0393], [6.405037, 2.169655, 4.328813], [4.42739, 0.439582, 14.034146], [7.430327, 3.661302, 12.713694], [5.779062, 1.587654, 11.816756], [5.759051, 4.660391, 10.685862], [4.13865, 2.606456, 9.69111], [5.790838, 0.50437, 8.655364], [5.799456, 3.681646, 7.572287], [4.2155, 1.547752, 6.619375], [7.109899, 4.829488, 5.350658], [6.606672, 8.426618, 15.212801], [8.197735, 6.333756, 16.326001], [8.271285, 9.377253, 17.257399], [6.615132, 7.354829, 18.365861], [4.952747, 5.228319, 19.399277], [8.252246, 8.343328, 1.032479], [6.627075, 6.27168, 2.127408], [6.617068, 9.423281, 2.989344], [7.930808, 7.44265, 4.327577], [6.027986, 5.604575, 14.133283], [9.100147, 9.00971, 12.798073], [7.531782, 6.735437, 11.834088], [7.485381, 9.984259, 10.731598], [5.772336, 7.876391, 9.630852], [7.463863, 5.735042, 8.64699], [7.487928, 8.8919, 7.589989], [5.826702, 6.818221, 6.701272], [8.87135, 9.996235, 5.405327], [8.442915, 3.112927, 15.101652], [9.858343, 1.071574, 16.353644], [9.868094, 4.197989, 17.284153], [8.2697, 2.125382, 18.378709], [6.596898, 0.020393, 19.416691], [9.885079, 3.114067, 1.038319], [8.264698, 1.076619, 2.143312], [8.320483, 4.162003, 3.06646], [9.795909, 2.103652, 4.283756], [7.546393, 0.532147, 13.978343], [0.833204, 3.659902, 12.675478], [9.104307, 1.541641, 11.8319], [9.191214, 4.66373, 10.644083], [7.456384, 2.62892, 9.681074], [9.098003, 0.499273, 8.68762], [9.092531, 3.714188, 7.551298], [7.488699, 1.573883, 6.685714], [0.736032, 4.71166, 5.407586], [0.365529, 8.247082, 15.074094], [1.646104, 6.250072, 16.41262], [1.630333, 9.423864, 17.290817], [-0.017493, 7.350208, 18.369971], [8.252704, 5.240433, 19.402735], [1.633648, 8.339603, 1.062661], [9.880393, 6.314137, 2.162589], [0.023043, 9.407129, 3.041207], [1.42242, 7.400802, 4.335069], [9.527373, 5.602724, 14.097633], [2.499469, 8.865153, 12.715814], [0.832285, 6.815027, 11.820477], [0.855565, 9.966939, 10.743877], [9.183064, 7.87975, 9.607216], [0.847404, 5.728558, 8.639275], [0.857057, 8.906146, 7.540746], [9.155651, 6.768599, 6.617363], [2.154451, 10.074803, 5.36344]]}}, {"cell": "Σ5(310) tilt boundary with one Pb", "site": "in place of one Ta, 0.2 Å from site 1, with like sites only 2.94 Å apart, 12 neighbours at 2.80–3.55 Å and the next at 3.79", "energy_from_the_grain_eV": -0.089, "k_mesh": [3, 3, 2], "energy_eV": -1075942.204540475, "stress_GPa": [[3.5129, -0.3909, 0.1452], [-0.3909, 1.7322, -0.0801], [0.1452, -0.0801, -0.9749]], "total_site_moment_bohr_magnetons": 0.0, "start_made_by": "relaxation in the learned potential PET-OMat", "start_angstrom": {"symbols": ["Ta", "Ta", "Ta", "Ta", "Ta", "Ta", "Ta", "Ta", "Ta", "Ta", "Ta", "Ta", "Ta", "Ta", "Ta", "Ta", "Ta", "Ta", "Ta", "Ta", "Ta", "Ta", "Ta", "Ta", "Ta", "Ta", "Ta", "Ta", "Ta", "Ta", "Ta", "Ta", "Ta", "Ta", "Ta", "Ta", "Ta", "Ta", "Ta", "Ta", "Ta", "Ta", "Ta", "Ta", "Ta", "Ta", "Ta", "Ta", "Ta", "Ta", "Ta", "Ta", "Ta", "Ta", "Ta", "Ta", "Ta", "Ta", "Ta", "Ta", "Ta", "Ta", "Ta", "Ta", "Ta", "Ta", "Ta", "Ta", "Ta", "Ta", "Ta", "Ta", "Ta", "Ta", "Ta", "Ta", "Ta", "Ta", "Ta", "Ta", "Ta", "Ta", "Ta", "Ta", "Ta", "Ta", "Ta", "Ta", "Ta", "Ta", "Ta", "Ta", "Ta", "Ta", "Ta", "Ta", "Ta", "Ta", "Ta", "Pb", "Ta", "Ta", "Ta", "Ta", "Ta", "Ta", "Ta", "Ta"], "cell": [[9.9156, 0.0, 0.0], [0.0, 10.45196, 0.0], [0.0, 0.0, 19.384134]], "positions": [[2.040034, 2.947338, 15.023084], [3.292407, 1.072038, 16.410863], [3.286222, 4.210434, 17.251654], [1.643928, 2.158161, 18.380723], [9.895743, 0.040473, 19.422332], [3.283322, 3.14397, 1.041859], [1.632273, 1.104202, 2.153458], [1.675397, 4.196229, 3.031991], [3.068813, 2.183844, 4.337233], [1.106793, 0.374, 14.031049], [4.169605, 3.614227, 12.67544], [2.520177, 1.509772, 11.829816], [2.516101, 4.699912, 10.714676], [0.855198, 2.600074, 9.71952], [2.49745, 0.495108, 8.672122], [2.50446, 3.665102, 7.560554], [0.884013, 1.548691, 6.664674], [3.923546, 4.778199, 5.3939], [3.480912, 8.30209, 15.124185], [4.932938, 6.318266, 16.40531], [4.910416, 9.43894, 17.312919], [3.267746, 7.359888, 18.373813], [1.632188, 5.251482, 19.385737], [4.927413, 8.363705, 1.051833], [3.285499, 6.318448, 2.146034], [3.317743, 9.430761, 3.021429], [4.678561, 7.436879, 4.339026], [2.940359, 5.560944, 14.053213], [5.79399, 8.865464, 12.71855], [4.160109, 6.762317, 11.782909], [4.177538, 9.952325, 10.72183], [2.530629, 7.84157, 9.659172], [4.157295, 5.706895, 8.644684], [4.170086, 8.892039, 7.55362], [2.527567, 6.777281, 6.666863], [5.566593, 10.01391, 5.394392], [5.170466, 3.136267, 15.090201], [6.563186, 1.103245, 16.373848], [6.620719, 4.207429, 17.277009], [4.964164, 2.170492, 18.389542], [3.281925, 0.037646, 19.413919], [6.589776, 3.144439, 1.046278], [4.946307, 1.099869, 2.155709], [4.979602, 4.200449, 3.032271], [6.368724, 2.191222, 4.337545], [4.372746, 0.427978, 14.040008], [7.376274, 3.644907, 12.704945], [5.831192, 1.505011, 11.831174], [5.830097, 4.714258, 10.691272], [4.165953, 2.599073, 9.687109], [5.814399, 0.495469, 8.673435], [5.816825, 3.668999, 7.557821], [4.185249, 1.560058, 6.678084], [7.274454, 4.751012, 5.4106], [6.648443, 8.41985, 15.2192], [8.163457, 6.349118, 16.433437], [8.224951, 9.438443, 17.311077], [6.579494, 7.387722, 18.418726], [4.936725, 5.257222, 19.416256], [8.238464, 8.368935, 1.062373], [6.5889, 6.327907, 2.157681], [6.63198, 9.421011, 3.044289], [8.037285, 7.401772, 4.328404], [5.940659, 5.75925, 13.996065], [9.086054, 8.86427, 12.706632], [7.408522, 6.774849, 11.724578], [7.491039, 9.940218, 10.726509], [5.808918, 7.844823, 9.662285], [7.463374, 5.713871, 8.66368], [7.466343, 8.899781, 7.553786], [5.84752, 6.770503, 6.645727], [8.883944, 10.001041, 5.397788], [8.454375, 2.994261, 15.101625], [9.88259, 1.085829, 16.368113], [9.928072, 4.185304, 17.249094], [8.263001, 2.160514, 18.375018], [6.59849, 0.048989, 19.428306], [9.898998, 3.144201, 1.03639], [8.250361, 1.098798, 2.156486], [8.285701, 4.206989, 3.021441], [9.649681, 2.20493, 4.34471], [7.725214, 0.409253, 14.049443], [0.884607, 3.61775, 12.733726], [9.135216, 1.539547, 11.861322], [9.133804, 4.698231, 10.723496], [7.482643, 2.602959, 9.714704], [9.117722, 0.495456, 8.673169], [9.126825, 3.65873, 7.571091], [7.494216, 1.556665, 6.674265], [0.621741, 4.770546, 5.401352], [0.07469, 8.463983, 15.216569], [1.644812, 6.313334, 16.3349], [1.616574, 9.419282, 17.280025], [-0.023204, 7.359739, 18.352773], [8.24922, 5.262209, 19.397303], [1.617298, 8.359188, 1.037212], [9.902861, 6.320844, 2.139962], [0.023895, 9.421664, 3.033789], [1.414172, 7.402642, 4.326912], [9.299516, 5.736058, 13.948283], [2.487255, 8.858353, 12.69963], [0.944152, 6.776223, 11.713646], [0.868316, 9.930087, 10.726137], [9.130189, 7.836414, 9.677666], [0.846049, 5.712112, 8.679513], [0.851945, 8.902627, 7.553791], [9.145727, 6.780187, 6.669484], [2.301058, 9.983814, 5.404579]]}, "relaxed_by_dft_angstrom": {"symbols": ["Ta", "Ta", "Ta", "Ta", "Ta", "Ta", "Ta", "Ta", "Ta", "Ta", "Ta", "Ta", "Ta", "Ta", "Ta", "Ta", "Ta", "Ta", "Ta", "Ta", "Ta", "Ta", "Ta", "Ta", "Ta", "Ta", "Ta", "Ta", "Ta", "Ta", "Ta", "Ta", "Ta", "Ta", "Ta", "Ta", "Ta", "Ta", "Ta", "Ta", "Ta", "Ta", "Ta", "Ta", "Ta", "Ta", "Ta", "Ta", "Ta", "Ta", "Ta", "Ta", "Ta", "Ta", "Ta", "Ta", "Ta", "Ta", "Ta", "Ta", "Ta", "Ta", "Ta", "Ta", "Ta", "Ta", "Ta", "Ta", "Ta", "Ta", "Ta", "Ta", "Ta", "Ta", "Ta", "Ta", "Ta", "Ta", "Ta", "Ta", "Ta", "Ta", "Ta", "Ta", "Ta", "Ta", "Ta", "Ta", "Ta", "Ta", "Ta", "Ta", "Ta", "Ta", "Ta", "Ta", "Ta", "Ta", "Ta", "Pb", "Ta", "Ta", "Ta", "Ta", "Ta", "Ta", "Ta", "Ta"], "cell": [[9.9156, 0.0, 0.0], [0.0, 10.45196, 0.0], [0.0, 0.0, 19.384134]], "positions": [[2.062461, 2.962041, 15.067049], [3.303383, 1.043922, 16.407715], [3.292334, 4.200199, 17.281872], [1.645529, 2.137007, 18.369915], [9.903142, 0.020113, 19.413745], [3.277881, 3.116015, 1.051871], [1.630186, 1.086343, 2.160426], [1.687438, 4.165635, 3.055874], [3.140139, 2.134556, 4.315962], [1.09101, 0.445182, 13.99052], [4.181924, 3.626087, 12.693703], [2.516215, 1.537559, 11.809885], [2.503648, 4.720785, 10.73964], [0.849003, 2.627467, 9.716238], [2.483126, 0.512467, 8.67523], [2.483949, 3.688649, 7.56046], [0.888868, 1.559617, 6.653822], [3.938261, 4.773177, 5.393285], [3.54467, 8.284626, 15.105048], [4.923895, 6.275605, 16.390606], [4.932752, 9.416607, 17.314438], [3.281901, 7.347119, 18.375312], [1.635115, 5.234287, 19.390086], [4.939419, 8.336731, 1.061023], [3.285911, 6.294345, 2.154708], [3.318312, 9.417184, 3.018466], [4.680405, 7.423398, 4.331318], [2.895132, 5.571751, 14.039151], [5.791325, 8.88613, 12.723192], [4.149924, 6.788125, 11.806384], [4.163987, 9.96959, 10.723814], [2.530815, 7.858912, 9.661208], [4.147716, 5.718154, 8.643796], [4.167412, 8.899502, 7.56434], [2.525506, 6.787955, 6.662151], [5.512327, 10.032435, 5.383495], [5.144104, 3.156716, 15.123736], [6.56162, 1.079149, 16.376765], [6.615962, 4.183608, 17.299069], [4.967743, 2.141993, 18.386419], [3.286969, 0.013981, 19.408337], [6.59657, 3.119919, 1.04598], [4.963173, 1.066504, 2.146729], [4.98357, 4.180484, 3.026961], [6.366256, 2.174304, 4.324843], [4.372557, 0.454251, 14.020155], [7.352134, 3.639202, 12.708133], [5.818756, 1.518271, 11.810861], [5.819026, 4.740081, 10.701018], [4.155118, 2.627885, 9.683198], [5.813042, 0.510392, 8.680302], [5.820554, 3.686006, 7.561274], [4.177409, 1.585198, 6.697434], [7.283793, 4.747538, 5.414806], [6.674336, 8.421832, 15.21563], [8.172822, 6.301564, 16.422257], [8.229056, 9.419018, 17.326054], [6.595929, 7.356572, 18.40661], [4.942395, 5.240875, 19.42084], [8.244889, 8.338444, 1.065332], [6.5995, 6.304442, 2.157921], [6.649808, 9.395718, 3.064138], [8.092608, 7.360156, 4.311808], [5.962231, 5.78273, 13.970302], [9.078371, 8.887453, 12.717946], [7.372407, 6.818988, 11.711046], [7.491866, 9.963148, 10.729472], [5.788076, 7.869417, 9.660669], [7.456679, 5.725121, 8.667628], [7.454705, 8.920917, 7.549631], [5.847979, 6.784453, 6.641923], [8.888037, 10.002112, 5.390131], [8.447972, 3.030543, 15.132043], [9.881887, 1.043574, 16.33981], [9.928653, 4.172192, 17.257938], [8.267217, 2.136056, 18.370831], [6.60487, 0.01815, 19.423852], [9.904314, 3.121458, 1.045867], [8.256766, 1.076155, 2.152645], [8.284889, 4.193279, 3.020803], [9.634096, 2.194932, 4.339032], [7.696546, 0.469961, 14.020198], [0.856331, 3.603998, 12.771321], [9.121966, 1.561663, 11.843587], [9.138883, 4.718175, 10.73678], [7.477687, 2.625273, 9.706374], [9.113278, 0.512552, 8.665684], [9.128294, 3.66386, 7.569492], [7.487912, 1.567847, 6.667644], [0.567849, 4.799791, 5.389479], [0.099837, 8.500104, 15.219907], [1.652995, 6.294586, 16.351082], [1.62941, 9.399813, 17.279322], [-0.001947, 7.340566, 18.344039], [8.252397, 5.240052, 19.390733], [1.62442, 8.335858, 1.039897], [9.925594, 6.285269, 2.131891], [0.026965, 9.40536, 3.029756], [1.415384, 7.394028, 4.319067], [9.26894, 5.803085, 13.897208], [2.470694, 8.888867, 12.717369], [0.932526, 6.80847, 11.722904], [0.864084, 9.954188, 10.72677], [9.115602, 7.861399, 9.679501], [0.846251, 5.727359, 8.689854], [0.85139, 8.913633, 7.556724], [9.136585, 6.79806, 6.692757], [2.32336, 9.973224, 5.412387]]}}, {"cell": "clean Σ5(210) tilt boundary", "k_mesh": [3, 5, 2], "energy_eV": -835308.8032134116, "stress_GPa": [[0.7953, 0.0157, -0.1755], [0.0157, 1.0416, 0.3076], [-0.1755, 0.3076, 0.9779]], "total_site_moment_bohr_magnetons": 0.0, "start_made_by": "relaxation in the learned potential PET-OMat", "start_angstrom": {"symbols": ["Ta", "Ta", "Ta", "Ta", "Ta", "Ta", "Ta", "Ta", "Ta", "Ta", "Ta", "Ta", "Ta", "Ta", "Ta", "Ta", "Ta", "Ta", "Ta", "Ta", "Ta", "Ta", "Ta", "Ta", "Ta", "Ta", "Ta", "Ta", "Ta", "Ta", "Ta", "Ta", "Ta", "Ta", "Ta", "Ta", "Ta", "Ta", "Ta", "Ta", "Ta", "Ta", "Ta", "Ta", "Ta", "Ta", "Ta", "Ta", "Ta", "Ta", "Ta", "Ta", "Ta", "Ta", "Ta", "Ta", "Ta", "Ta", "Ta", "Ta", "Ta", "Ta", "Ta", "Ta", "Ta", "Ta", "Ta", "Ta", "Ta", "Ta", "Ta", "Ta", "Ta", "Ta", "Ta", "Ta", "Ta", "Ta", "Ta", "Ta", "Ta", "Ta", "Ta", "Ta"], "cell": [[9.9156, 0.0, 0.0], [0.0, 7.390652, -0.0], [-0.110173, -1.354953, 21.16825]], "positions": [[2.331821, 5.720113, 16.46456], [0.707757, 3.437848, 17.27122], [2.367544, 1.198331, 17.72173], [0.707716, -0.966713, 18.577754], [2.358245, 4.180233, 19.387665], [0.709623, 1.94522, 20.054784], [2.362654, -0.242961, 20.779695], [0.817582, 6.259807, 0.418793], [2.470614, 4.071626, 1.143704], [0.821991, 1.836613, 1.810823], [2.47252, 6.983559, 2.620734], [0.812692, 4.818515, 3.476759], [2.47248, 2.578999, 3.927269], [0.848415, 0.296733, 4.733928], [2.388651, 2.924441, 15.149951], [0.732901, 0.554519, 15.19056], [2.448808, 5.698879, 13.828199], [0.764346, 3.420771, 13.027837], [2.407358, 1.151519, 12.613244], [0.765947, 6.351472, 11.695096], [2.420421, 4.150055, 10.894097], [0.759815, 1.866792, 10.304392], [2.41429, -0.334626, 9.503392], [0.772878, 4.865328, 8.585244], [2.41589, 2.596075, 8.170651], [0.731429, 0.317967, 7.370289], [2.447335, 5.462327, 6.007928], [0.791585, 3.092405, 6.048538], [5.637021, 5.720113, 16.46456], [4.012957, 3.437848, 17.27122], [5.672744, 1.198331, 17.72173], [4.012916, -0.966713, 18.577754], [5.663445, 4.180233, 19.387665], [4.014823, 1.94522, 20.054784], [5.667854, -0.242961, 20.779695], [4.122782, 6.259807, 0.418793], [5.775814, 4.071626, 1.143704], [4.127191, 1.836613, 1.810823], [5.77772, 6.983559, 2.620734], [4.117892, 4.818515, 3.476759], [5.77768, 2.578999, 3.927269], [4.153615, 0.296733, 4.733928], [5.693851, 2.924441, 15.149951], [4.038101, 0.554519, 15.19056], [5.754008, 5.698879, 13.828199], [4.069546, 3.420771, 13.027837], [5.712558, 1.151519, 12.613244], [4.071147, 6.351472, 11.695096], [5.725621, 4.150055, 10.894097], [4.065015, 1.866792, 10.304392], [5.71949, -0.334626, 9.503392], [4.078078, 4.865328, 8.585244], [5.72109, 2.596075, 8.170651], [4.036629, 0.317967, 7.370289], [5.752535, 5.462327, 6.007928], [4.096785, 3.092405, 6.048538], [8.942221, 5.720113, 16.46456], [7.318157, 3.437848, 17.27122], [8.977944, 1.198331, 17.72173], [7.318116, -0.966713, 18.577754], [8.968645, 4.180233, 19.387665], [7.320023, 1.94522, 20.054784], [8.973054, -0.242961, 20.779695], [7.427982, 6.259807, 0.418793], [9.081014, 4.071626, 1.143704], [7.432391, 1.836613, 1.810823], [9.08292, 6.983559, 2.620734], [7.423092, 4.818515, 3.476759], [9.08288, 2.578999, 3.927269], [7.458815, 0.296733, 4.733928], [8.999051, 2.924441, 15.149951], [7.343301, 0.554519, 15.19056], [9.059208, 5.698879, 13.828199], [7.374746, 3.420771, 13.027837], [9.017758, 1.151519, 12.613244], [7.376347, 6.351472, 11.695096], [9.030821, 4.150055, 10.894097], [7.370215, 1.866792, 10.304392], [9.02469, -0.334626, 9.503392], [7.383278, 4.865328, 8.585244], [9.02629, 2.596075, 8.170651], [7.341829, 0.317967, 7.370289], [9.057735, 5.462327, 6.007928], [7.401985, 3.092405, 6.048538]]}, "relaxed_by_dft_angstrom": {"symbols": ["Ta", "Ta", "Ta", "Ta", "Ta", "Ta", "Ta", "Ta", "Ta", "Ta", "Ta", "Ta", "Ta", "Ta", "Ta", "Ta", "Ta", "Ta", "Ta", "Ta", "Ta", "Ta", "Ta", "Ta", "Ta", "Ta", "Ta", "Ta", "Ta", "Ta", "Ta", "Ta", "Ta", "Ta", "Ta", "Ta", "Ta", "Ta", "Ta", "Ta", "Ta", "Ta", "Ta", "Ta", "Ta", "Ta", "Ta", "Ta", "Ta", "Ta", "Ta", "Ta", "Ta", "Ta", "Ta", "Ta", "Ta", "Ta", "Ta", "Ta", "Ta", "Ta", "Ta", "Ta", "Ta", "Ta", "Ta", "Ta", "Ta", "Ta", "Ta", "Ta", "Ta", "Ta", "Ta", "Ta", "Ta", "Ta", "Ta", "Ta", "Ta", "Ta", "Ta", "Ta"], "cell": [[9.9156, 0.0, 0.0], [0.0, 7.390652, 0.0], [-0.110173, -1.354953, 21.16825]], "positions": [[2.364726, 5.75536, 16.463257], [0.719216, 3.47511, 17.212908], [2.372584, 1.212873, 17.732911], [0.716067, -0.950375, 18.573926], [2.365039, 4.183487, 19.363281], [0.711628, 1.952813, 20.061091], [2.363083, -0.239271, 20.784407], [0.817154, 6.256117, 0.414081], [2.468608, 4.064034, 1.137398], [0.815198, 1.833359, 1.835207], [2.464169, 6.967221, 2.624562], [0.807653, 4.803973, 3.465577], [2.461021, 2.541736, 3.985581], [0.815511, 0.261486, 4.735232], [2.391079, 2.833322, 15.153283], [0.73687, 0.506057, 15.173899], [2.424393, 5.732761, 13.83112], [0.758031, 3.450797, 13.090516], [2.407962, 1.176406, 12.5863], [0.762352, 6.370511, 11.702015], [2.417459, 4.134384, 10.928939], [0.762777, 1.882463, 10.269549], [2.417885, -0.353665, 9.496474], [0.772275, 4.84044, 8.612188], [2.422205, 2.56605, 8.107973], [0.755844, 0.284086, 7.367368], [2.443366, 5.51079, 6.024589], [0.789157, 3.183525, 6.045205], [5.669926, 5.75536, 16.463257], [4.024416, 3.47511, 17.212908], [5.677784, 1.212873, 17.732911], [4.021267, -0.950375, 18.573926], [5.670239, 4.183487, 19.363281], [4.016828, 1.952813, 20.061091], [5.668283, -0.239271, 20.784407], [4.122354, 6.256117, 0.414081], [5.773808, 4.064034, 1.137398], [4.120398, 1.833359, 1.835207], [5.769369, 6.967221, 2.624562], [4.112853, 4.803973, 3.465577], [5.766221, 2.541736, 3.985581], [4.120711, 0.261486, 4.735232], [5.696279, 2.833322, 15.153283], [4.04207, 0.506057, 15.173899], [5.729593, 5.732761, 13.83112], [4.063231, 3.450797, 13.090516], [5.713162, 1.176406, 12.5863], [4.067552, 6.370511, 11.702015], [5.722659, 4.134384, 10.928939], [4.067977, 1.882463, 10.269549], [5.723085, -0.353665, 9.496474], [4.077475, 4.84044, 8.612188], [5.727405, 2.56605, 8.107973], [4.061044, 0.284086, 7.367368], [5.748566, 5.51079, 6.024589], [4.094357, 3.183525, 6.045205], [8.975126, 5.75536, 16.463257], [7.329616, 3.47511, 17.212908], [8.982984, 1.212873, 17.732911], [7.326467, -0.950375, 18.573926], [8.975439, 4.183487, 19.363281], [7.322028, 1.952813, 20.061091], [8.973483, -0.239271, 20.784407], [7.427554, 6.256117, 0.414081], [9.079008, 4.064034, 1.137398], [7.425598, 1.833359, 1.835207], [9.074569, 6.967221, 2.624562], [7.418053, 4.803973, 3.465577], [9.071421, 2.541736, 3.985581], [7.425911, 0.261486, 4.735232], [9.001479, 2.833322, 15.153283], [7.34727, 0.506057, 15.173899], [9.034793, 5.732761, 13.83112], [7.368431, 3.450797, 13.090516], [9.018362, 1.176406, 12.5863], [7.372752, 6.370511, 11.702015], [9.027859, 4.134384, 10.928939], [7.373177, 1.882463, 10.269549], [9.028285, -0.353665, 9.496474], [7.382675, 4.84044, 8.612188], [9.032605, 2.56605, 8.107973], [7.366244, 0.284086, 7.367368], [9.053766, 5.51079, 6.024589], [7.399557, 3.183525, 6.045205]]}}, {"cell": "Σ5(210) tilt boundary with one Pb", "site": "in place of one Ta, 0.1 Å from site 3, with like sites only 2.63 Å apart, 12 neighbours at 2.77–3.32 Å and the next at 4.27", "energy_from_the_grain_eV": -0.275, "k_mesh": [3, 5, 2], "energy_eV": -837285.0259141745, "stress_GPa": [[0.063, 0.0033, -0.1986], [0.0033, 0.5752, 0.2087], [-0.1986, 0.2087, 0.0099]], "total_site_moment_bohr_magnetons": 0.0, "start_made_by": "relaxation in the learned potential PET-OMat", "start_angstrom": {"symbols": ["Ta", "Ta", "Ta", "Ta", "Ta", "Ta", "Ta", "Ta", "Ta", "Ta", "Ta", "Ta", "Ta", "Ta", "Ta", "Ta", "Ta", "Ta", "Ta", "Ta", "Ta", "Ta", "Ta", "Ta", "Ta", "Ta", "Ta", "Ta", "Ta", "Ta", "Ta", "Ta", "Ta", "Ta", "Ta", "Ta", "Ta", "Ta", "Ta", "Ta", "Ta", "Ta", "Ta", "Ta", "Ta", "Ta", "Ta", "Ta", "Ta", "Ta", "Ta", "Ta", "Ta", "Ta", "Ta", "Ta", "Ta", "Ta", "Ta", "Ta", "Ta", "Ta", "Ta", "Ta", "Ta", "Ta", "Ta", "Ta", "Ta", "Pb", "Ta", "Ta", "Ta", "Ta", "Ta", "Ta", "Ta", "Ta", "Ta", "Ta", "Ta", "Ta", "Ta", "Ta"], "cell": [[9.9156, 0.0, 0.0], [0.0, 7.390652, 0.0], [-0.110173, -1.354953, 21.16825]], "positions": [[2.35397, 5.75507, 16.460958], [0.71439, 3.475956, 17.205602], [2.368754, 1.217178, 17.730001], [0.707218, -0.940353, 18.561017], [2.357262, 4.186806, 19.350259], [0.701809, 1.957199, 20.051959], [2.354071, -0.22514, 20.764395], [0.824143, 6.25345, 0.37089], [2.459736, 4.068091, 1.127497], [0.809706, 1.849228, 1.818179], [2.451209, 6.98715, 2.602511], [0.798668, 4.838241, 3.468478], [2.448705, 2.543553, 3.979662], [0.797474, 0.244803, 4.734394], [2.395681, 2.826039, 15.158117], [0.741372, 0.499614, 15.187728], [2.446962, 5.730828, 13.841582], [0.774045, 3.449552, 13.101915], [2.420365, 1.171855, 12.601386], [0.776781, 6.367524, 11.716859], [2.433053, 4.127294, 10.947876], [0.785037, 1.878437, 10.290701], [2.43742, -0.356384, 9.517943], [0.787281, 4.826455, 8.635806], [2.44287, 2.570558, 8.110995], [0.824103, 0.281998, 7.397731], [2.445098, 5.492653, 6.083333], [0.780749, 3.156165, 6.040134], [5.657533, 5.7536, 16.45987], [4.020573, 3.475388, 17.20572], [5.674347, 1.215949, 17.731384], [4.016505, -0.940672, 18.561133], [5.663931, 4.183249, 19.34221], [4.0118, 1.957287, 20.051772], [5.66077, -0.239273, 20.776231], [4.097115, 6.253349, 0.370543], [5.766363, 4.074065, 1.148924], [4.100836, 1.848678, 1.817368], [5.712751, 6.970382, 2.500807], [4.10723, 4.838065, 3.467868], [5.73916, 2.566215, 3.954967], [4.082065, 0.240079, 4.727856], [5.701952, 2.823022, 15.156921], [4.0452, 0.499669, 15.187007], [5.751897, 5.727097, 13.841622], [4.076247, 3.450153, 13.102955], [5.721969, 1.171781, 12.60962], [4.08351, 6.367689, 11.717436], [5.739025, 4.126357, 10.954754], [4.082048, 1.879465, 10.291751], [5.728625, -0.358235, 9.535127], [4.085848, 4.827288, 8.63738], [5.741241, 2.575459, 8.132398], [4.082066, 0.286614, 7.390121], [5.705562, 5.477364, 6.196387], [4.111138, 3.154425, 6.038626], [8.964805, 5.754043, 16.460092], [7.32524, 3.474551, 17.207742], [8.979021, 1.216255, 17.731221], [7.319559, -0.943912, 18.558586], [8.966609, 4.18348, 19.342106], [7.314833, 1.95782, 20.04678], [8.963693, -0.239708, 20.776403], [7.419584, 6.253135, 0.378894], [9.069238, 4.074291, 1.150036], [7.41374, 1.855124, 1.790621], [9.109395, 6.969659, 2.503057], [7.412364, 4.799285, 3.443443], [9.07309, 2.565191, 3.957389], [7.392015, 0.208586, 4.740454], [9.005849, 2.82349, 15.156686], [7.351261, 0.496355, 15.187495], [9.059593, 5.727686, 13.841231], [7.383049, 3.444743, 13.101318], [9.03437, 1.17131, 12.609654], [7.388085, 6.368056, 11.728395], [9.042851, 4.126541, 10.954109], [7.391632, 1.869603, 10.297301], [9.056446, -0.357561, 9.532984], [7.395777, 4.867751, 8.645545], [9.058856, 2.572033, 8.13056], [7.403615, 0.374424, 7.511257], [9.097254, 5.47305, 6.190336], [7.402339, 3.249623, 6.077994]]}, "relaxed_by_dft_angstrom": {"symbols": ["Ta", "Ta", "Ta", "Ta", "Ta", "Ta", "Ta", "Ta", "Ta", "Ta", "Ta", "Ta", "Ta", "Ta", "Ta", "Ta", "Ta", "Ta", "Ta", "Ta", "Ta", "Ta", "Ta", "Ta", "Ta", "Ta", "Ta", "Ta", "Ta", "Ta", "Ta", "Ta", "Ta", "Ta", "Ta", "Ta", "Ta", "Ta", "Ta", "Ta", "Ta", "Ta", "Ta", "Ta", "Ta", "Ta", "Ta", "Ta", "Ta", "Ta", "Ta", "Ta", "Ta", "Ta", "Ta", "Ta", "Ta", "Ta", "Ta", "Ta", "Ta", "Ta", "Ta", "Ta", "Ta", "Ta", "Ta", "Ta", "Ta", "Pb", "Ta", "Ta", "Ta", "Ta", "Ta", "Ta", "Ta", "Ta", "Ta", "Ta", "Ta", "Ta", "Ta", "Ta"], "cell": [[9.9156, 0.0, 0.0], [0.0, 7.390652, 0.0], [-0.110173, -1.354953, 21.16825]], "positions": [[2.368817, 5.746692, 16.467685], [0.721312, 3.463289, 17.210357], [2.374997, 1.202879, 17.724321], [0.716832, -0.962507, 18.573808], [2.366809, 4.162414, 19.358743], [0.7082, 1.933769, 20.054407], [2.364192, -0.24508, 20.775109], [0.843972, 6.232592, 0.378229], [2.469164, 4.047655, 1.135609], [0.824395, 1.827455, 1.826348], [2.464508, 6.968016, 2.64291], [0.819422, 4.828641, 3.458502], [2.461656, 2.54824, 3.986994], [0.813361, 0.272855, 4.766398], [2.393148, 2.827474, 15.159117], [0.740313, 0.502095, 15.162753], [2.418503, 5.721105, 13.848679], [0.757575, 3.452686, 13.106528], [2.410768, 1.186513, 12.593641], [0.75915, 6.388689, 11.73431], [2.418687, 4.154246, 10.950494], [0.767962, 1.905142, 10.285948], [2.422335, -0.330162, 9.545026], [0.77809, 4.850148, 8.630822], [2.429991, 2.58656, 8.12188], [0.793163, 0.290149, 7.418503], [2.445778, 5.492792, 6.015216], [0.780434, 3.143232, 6.044166], [5.67101, 5.744772, 16.466833], [4.028854, 3.462708, 17.210355], [5.680037, 1.198446, 17.725356], [4.025023, -0.962501, 18.572776], [5.673937, 4.166077, 19.351556], [4.023197, 1.933795, 20.053678], [5.665291, -0.258634, 20.782633], [4.097802, 6.232596, 0.376709], [5.776069, 4.041412, 1.138534], [4.1122, 1.827764, 1.825042], [5.708681, 6.934968, 2.50355], [4.104286, 4.828176, 3.458934], [5.743508, 2.576017, 3.940579], [4.124688, 0.270014, 4.763488], [5.704616, 2.829884, 15.157127], [4.045969, 0.502229, 15.164792], [5.727651, 5.722398, 13.845102], [4.064116, 3.453688, 13.107419], [5.713043, 1.182454, 12.599322], [4.072502, 6.388873, 11.734022], [5.721079, 4.153053, 10.951861], [4.070866, 1.905924, 10.287366], [5.720466, -0.323312, 9.536805], [4.076174, 4.850912, 8.631264], [5.725681, 2.621339, 8.140245], [4.059516, 0.290682, 7.416033], [5.711674, 5.486503, 6.176842], [4.112237, 3.14187, 6.041761], [8.980826, 5.746325, 16.468086], [7.333117, 3.463182, 17.216248], [8.98579, 1.19867, 17.725429], [7.328336, -0.964368, 18.574113], [8.975857, 4.166357, 19.351803], [7.323772, 1.941483, 20.040637], [8.979526, -0.258411, 20.783419], [7.42949, 6.225961, 0.379099], [9.079803, 4.040817, 1.139561], [7.426288, 1.8102, 1.796977], [9.137465, 6.934239, 2.506512], [7.419759, 4.786316, 3.437235], [9.094928, 2.575416, 3.943875], [7.423552, 0.235127, 4.695519], [8.997998, 2.830217, 15.156999], [7.350975, 0.498352, 15.165025], [9.026462, 5.721256, 13.846114], [7.369311, 3.447315, 13.09683], [9.024705, 1.181996, 12.598628], [7.37448, 6.388981, 11.728342], [9.03325, 4.153333, 10.951079], [7.378956, 1.900937, 10.281169], [9.037341, -0.322669, 9.531228], [7.386954, 4.901009, 8.639484], [9.046428, 2.616076, 8.137427], [7.36749, 0.40696, 7.457062], [9.09056, 5.484711, 6.171869], [7.402276, 3.26376, 6.062098]]}}, {"cell": "Σ5(210) tilt boundary with one Pb", "site": "in place of one Ta, 0.1 Å from site 3, with like sites only 2.63 Å apart, 12 neighbours at 2.76–3.31 Å and the next at 4.26", "energy_from_the_grain_eV": -0.236, "k_mesh": [3, 5, 2], "energy_eV": -837284.9867856991, "stress_GPa": [[0.1017, -0.0055, -0.2001], [-0.0055, 0.5392, 0.381], [-0.2001, 0.381, 0.0005]], "total_site_moment_bohr_magnetons": 0.0, "start_made_by": "relaxation in the learned potential PET-OMat", "start_angstrom": {"symbols": ["Ta", "Ta", "Ta", "Ta", "Ta", "Ta", "Ta", "Ta", "Ta", "Ta", "Ta", "Ta", "Ta", "Ta", "Ta", "Ta", "Ta", "Ta", "Ta", "Ta", "Ta", "Ta", "Ta", "Ta", "Ta", "Pb", "Ta", "Ta", "Ta", "Ta", "Ta", "Ta", "Ta", "Ta", "Ta", "Ta", "Ta", "Ta", "Ta", "Ta", "Ta", "Ta", "Ta", "Ta", "Ta", "Ta", "Ta", "Ta", "Ta", "Ta", "Ta", "Ta", "Ta", "Ta", "Ta", "Ta", "Ta", "Ta", "Ta", "Ta", "Ta", "Ta", "Ta", "Ta", "Ta", "Ta", "Ta", "Ta", "Ta", "Ta", "Ta", "Ta", "Ta", "Ta", "Ta", "Ta", "Ta", "Ta", "Ta", "Ta", "Ta", "Ta", "Ta", "Ta"], "cell": [[9.9156, 0.0, 0.0], [0.0, 7.390652, 0.0], [-0.110173, -1.354953, 21.16825]], "positions": [[2.362538, 5.746111, 16.481424], [0.717523, 3.466638, 17.215051], [2.37257, 1.206805, 17.73673], [0.713071, -0.952695, 18.572956], [2.360933, 4.177096, 19.361387], [0.707633, 1.948729, 20.059912], [2.360379, -0.237866, 20.771081], [0.811167, 6.253404, 0.393888], [2.46343, 4.063098, 1.124785], [0.807609, 1.829259, 1.817863], [2.475001, 6.969658, 2.578475], [0.802137, 4.838155, 3.455687], [2.457938, 2.552134, 3.969393], [0.808539, 0.339582, 4.58646], [2.398284, 2.814565, 15.169162], [0.742502, 0.49191, 15.177701], [2.431246, 5.715864, 13.870086], [0.766976, 3.446533, 13.116696], [2.417768, 1.174458, 12.602711], [0.771429, 6.376787, 11.754214], [2.427429, 4.152459, 10.93758], [0.775874, 1.910912, 10.33248], [2.470843, -0.35061, 9.614333], [0.780659, 4.829453, 8.656495], [2.448994, 2.588443, 8.147152], [0.790386, 0.230047, 7.357004], [2.48628, 5.485895, 5.92434], [0.788774, 3.253697, 6.024586], [5.667253, 5.747482, 16.478465], [4.023989, 3.468485, 17.219409], [5.677222, 1.205056, 17.733978], [4.019925, -0.954803, 18.577985], [5.666864, 4.17794, 19.364154], [4.016128, 1.950182, 20.058666], [5.663978, -0.240012, 20.782288], [4.118378, 6.255136, 0.406264], [5.769995, 4.062742, 1.135774], [4.118428, 1.838874, 1.82539], [5.761818, 6.970639, 2.612153], [4.11358, 4.799469, 3.461787], [5.75758, 2.547038, 3.996887], [4.111075, 0.267482, 4.7213], [5.699647, 2.819409, 15.168424], [4.049277, 0.489179, 15.156799], [5.740983, 5.718355, 13.856095], [4.069867, 3.44736, 13.110203], [5.723452, 1.191788, 12.604241], [4.087048, 6.381777, 11.767603], [5.732553, 4.152015, 10.95482], [4.087244, 1.904565, 10.295551], [5.736433, -0.331566, 9.53432], [4.084695, 4.87391, 8.628695], [5.739914, 2.571787, 8.12304], [4.100127, 0.26645, 7.387885], [5.748972, 5.499375, 6.00262], [4.077603, 3.164464, 6.065215], [8.969498, 5.747066, 16.482173], [7.327222, 3.468027, 17.219364], [8.981389, 1.206595, 17.736378], [7.322094, -0.955389, 18.579553], [8.971719, 4.176887, 19.362088], [7.316152, 1.949909, 20.059825], [8.966903, -0.238848, 20.772292], [7.42332, 6.254791, 0.407701], [9.074174, 4.063467, 1.127138], [7.414948, 1.836888, 1.828546], [9.055959, 6.971599, 2.589053], [7.412363, 4.799057, 3.463982], [9.057577, 2.543423, 3.972771], [7.378326, 0.262299, 4.716137], [9.000753, 2.815354, 15.168713], [7.353765, 0.490733, 15.152471], [9.052305, 5.715684, 13.870326], [7.37953, 3.447253, 13.109623], [9.027563, 1.175066, 12.601275], [7.374793, 6.382344, 11.766497], [9.0381, 4.152631, 10.936474], [7.380314, 1.904913, 10.293376], [8.999593, -0.351178, 9.611262], [7.391542, 4.876004, 8.628447], [9.034313, 2.588561, 8.149021], [7.375717, 0.273936, 7.382597], [9.020224, 5.48133, 5.925858], [7.417298, 3.169724, 6.065832]]}, "relaxed_by_dft_angstrom": {"symbols": ["Ta", "Ta", "Ta", "Ta", "Ta", "Ta", "Ta", "Ta", "Ta", "Ta", "Ta", "Ta", "Ta", "Ta", "Ta", "Ta", "Ta", "Ta", "Ta", "Ta", "Ta", "Ta", "Ta", "Ta", "Ta", "Pb", "Ta", "Ta", "Ta", "Ta", "Ta", "Ta", "Ta", "Ta", "Ta", "Ta", "Ta", "Ta", "Ta", "Ta", "Ta", "Ta", "Ta", "Ta", "Ta", "Ta", "Ta", "Ta", "Ta", "Ta", "Ta", "Ta", "Ta", "Ta", "Ta", "Ta", "Ta", "Ta", "Ta", "Ta", "Ta", "Ta", "Ta", "Ta", "Ta", "Ta", "Ta", "Ta", "Ta", "Ta", "Ta", "Ta", "Ta", "Ta", "Ta", "Ta", "Ta", "Ta", "Ta", "Ta", "Ta", "Ta", "Ta", "Ta"], "cell": [[9.9156, 0.0, 0.0], [0.0, 7.390652, 0.0], [-0.110173, -1.354953, 21.16825]], "positions": [[2.369569, 5.767848, 16.496643], [0.724299, 3.48892, 17.202344], [2.375552, 1.227093, 17.736323], [0.719397, -0.935253, 18.585911], [2.366112, 4.193929, 19.359736], [0.7136, 1.971897, 20.058745], [2.366396, -0.213116, 20.778936], [0.819013, 6.285249, 0.401262], [2.472676, 4.094678, 1.128267], [0.815285, 1.863888, 1.824841], [2.473237, 7.009386, 2.597162], [0.806892, 4.871367, 3.452748], [2.470041, 2.603453, 3.959064], [0.829839, 0.384498, 4.659313], [2.4009, 2.800943, 15.165655], [0.741239, 0.481059, 15.149491], [2.421794, 5.668567, 13.880633], [0.757331, 3.397507, 13.119821], [2.413908, 1.129774, 12.585527], [0.762206, 6.320462, 11.761002], [2.415356, 4.098527, 10.951161], [0.766634, 1.842097, 10.315003], [2.478249, -0.403921, 9.623702], [0.773562, 4.809359, 8.656277], [2.451363, 2.593325, 8.157906], [0.767395, 0.2499, 7.418288], [2.476038, 5.481852, 5.911241], [0.791175, 3.238204, 6.035602], [5.676262, 5.777273, 16.488329], [4.029337, 3.492491, 17.212049], [5.681724, 1.22758, 17.731755], [4.027491, -0.934833, 18.586625], [5.67392, 4.196336, 19.36126], [4.0212, 1.97483, 20.05495], [5.671162, -0.210166, 20.783942], [4.118419, 6.285325, 0.401991], [5.776467, 4.095277, 1.135288], [4.123574, 1.86495, 1.823664], [5.771139, 6.997513, 2.596245], [4.116055, 4.828586, 3.466247], [5.76433, 2.576375, 3.981351], [4.136802, 0.283376, 4.704327], [5.698111, 2.823952, 15.160991], [4.048608, 0.485248, 15.142874], [5.722494, 5.675219, 13.861711], [4.060127, 3.393781, 13.099595], [5.716402, 1.145326, 12.59017], [4.081817, 6.332489, 11.760635], [5.723447, 4.109667, 10.949443], [4.079972, 1.86156, 10.283052], [5.727364, -0.370463, 9.497815], [4.086924, 4.85125, 8.640787], [5.731518, 2.55599, 8.108432], [4.061316, 0.278654, 7.357013], [5.748643, 5.501384, 6.076994], [4.080179, 3.15162, 6.059733], [8.984578, 5.768255, 16.496198], [7.334192, 3.492936, 17.2108], [8.986877, 1.227176, 17.735994], [7.327159, -0.934996, 18.58664], [8.980488, 4.193999, 19.359301], [7.324094, 1.974591, 20.05535], [8.974724, -0.213954, 20.779312], [7.43648, 6.285013, 0.402128], [9.077643, 4.095133, 1.1297], [7.426879, 1.864305, 1.825457], [9.071849, 7.011481, 2.604622], [7.419346, 4.827719, 3.466928], [9.062305, 2.596231, 3.962581], [7.395109, 0.281304, 4.703054], [8.997326, 2.800581, 15.165387], [7.349653, 0.485941, 15.142027], [9.022817, 5.669105, 13.879722], [7.370526, 3.394267, 13.099635], [9.016945, 1.130401, 12.585375], [7.358859, 6.33267, 11.759693], [9.030234, 4.098547, 10.950538], [7.368772, 1.862081, 10.282207], [8.973935, -0.404079, 9.621398], [7.37468, 4.851505, 8.641329], [9.012659, 2.593821, 8.155159], [7.386787, 0.282562, 7.354796], [9.026272, 5.480848, 5.915545], [7.414338, 3.153698, 6.05767]]}}, {"cell": "Σ5(210) tilt boundary with one Pb", "site": "in place of one Ta, 0.0 Å from site 2, 12 neighbours at 2.83–3.25 Å and the next at 4.45", "energy_from_the_grain_eV": -0.212, "k_mesh": [3, 5, 2], "energy_eV": -837284.9670833044, "stress_GPa": [[0.1437, 0.0022, -0.2185], [0.0022, 0.3505, 0.2883], [-0.2185, 0.2883, 0.1334]], "total_site_moment_bohr_magnetons": 0.0, "start_made_by": "relaxation in the learned potential PET-OMat", "start_angstrom": {"symbols": ["Ta", "Ta", "Ta", "Ta", "Ta", "Ta", "Ta", "Ta", "Ta", "Ta", "Ta", "Ta", "Ta", "Ta", "Ta", "Ta", "Ta", "Ta", "Ta", "Ta", "Ta", "Ta", "Ta", "Ta", "Ta", "Ta", "Ta", "Pb", "Ta", "Ta", "Ta", "Ta", "Ta", "Ta", "Ta", "Ta", "Ta", "Ta", "Ta", "Ta", "Ta", "Ta", "Ta", "Ta", "Ta", "Ta", "Ta", "Ta", "Ta", "Ta", "Ta", "Ta", "Ta", "Ta", "Ta", "Ta", "Ta", "Ta", "Ta", "Ta", "Ta", "Ta", "Ta", "Ta", "Ta", "Ta", "Ta", "Ta", "Ta", "Ta", "Ta", "Ta", "Ta", "Ta", "Ta", "Ta", "Ta", "Ta", "Ta", "Ta", "Ta", "Ta", "Ta", "Ta"], "cell": [[9.9156, 0.0, 0.0], [0.0, 7.390652, 0.0], [-0.110173, -1.354953, 21.16825]], "positions": [[2.350676, 5.748381, 16.463942], [0.714558, 3.469856, 17.215562], [2.368458, 1.208115, 17.736966], [0.708854, -0.956367, 18.572906], [2.356454, 4.180643, 19.361907], [0.704812, 1.951579, 20.056844], [2.353182, -0.244336, 20.768745], [0.808466, 6.25486, 0.410282], [2.458503, 4.05898, 1.141769], [0.8038, 1.827255, 1.815367], [2.452372, 6.970542, 2.627324], [0.801431, 4.835496, 3.41306], [2.492087, 2.532157, 3.909296], [0.79421, 0.25609, 4.722036], [2.398379, 2.825002, 15.164626], [0.740462, 0.498595, 15.188267], [2.448414, 5.726733, 13.839567], [0.772794, 3.438598, 13.108233], [2.418057, 1.155888, 12.616577], [0.777215, 6.352299, 11.704416], [2.42995, 4.107746, 10.94195], [0.779296, 1.851306, 10.300961], [2.431019, -0.377883, 9.484345], [0.782397, 4.849277, 8.683155], [2.478882, 2.544004, 8.197723], [0.790391, 0.277195, 7.372774], [2.521593, 5.707552, 6.06958], [0.793829, 3.312747, 6.048434], [5.657148, 5.746825, 16.464827], [4.020438, 3.469951, 17.216924], [5.673908, 1.208391, 17.737077], [4.013289, -0.953826, 18.568624], [5.662562, 4.181216, 19.362246], [4.006378, 1.953922, 20.05742], [5.659377, -0.242461, 20.777703], [4.108299, 6.248952, 0.410427], [5.765677, 4.066775, 1.122309], [4.129663, 1.823677, 1.805051], [5.757855, 6.957746, 2.604948], [4.105185, 4.807955, 3.458752], [5.755559, 2.564136, 3.998931], [4.123595, 0.302524, 4.72947], [5.701927, 2.820728, 15.164035], [4.04444, 0.494845, 15.19761], [5.755026, 5.724066, 13.839568], [4.076752, 3.442853, 13.106646], [5.725266, 1.155747, 12.605709], [4.078852, 6.345042, 11.704565], [5.737428, 4.110378, 10.9569], [4.107347, 1.84421, 10.315313], [5.74098, -0.384719, 9.507172], [4.087982, 4.824496, 8.642165], [5.745774, 2.579163, 8.105158], [4.123407, 0.327246, 7.376933], [5.750599, 5.495915, 6.059076], [4.070852, 3.211293, 6.053948], [8.962589, 5.747154, 16.463307], [7.324658, 3.46949, 17.216753], [8.980073, 1.207537, 17.736553], [7.320146, -0.954132, 18.568285], [8.968466, 4.180318, 19.361824], [7.317796, 1.953776, 20.057335], [8.966569, -0.24458, 20.767785], [7.4243, 6.249066, 0.410319], [9.072603, 4.059513, 1.141365], [7.393844, 1.823331, 1.80383], [9.065824, 6.970929, 2.625573], [7.413975, 4.807763, 3.458247], [9.021205, 2.531085, 3.905532], [7.374009, 0.306622, 4.72519], [9.004592, 2.82387, 15.164216], [7.351558, 0.493833, 15.196781], [9.061444, 5.725642, 13.839027], [7.385363, 3.4426, 13.105456], [9.031088, 1.155753, 12.615275], [7.391821, 6.344927, 11.703918], [9.046324, 4.107814, 10.940594], [7.368695, 1.845547, 10.312498], [9.048264, -0.378296, 9.481915], [7.394147, 4.823553, 8.641837], [9.01047, 2.544218, 8.190944], [7.376189, 0.323895, 7.371683], [8.978388, 5.709055, 6.076954], [7.428931, 3.213577, 6.049285]]}, "relaxed_by_dft_angstrom": {"symbols": ["Ta", "Ta", "Ta", "Ta", "Ta", "Ta", "Ta", "Ta", "Ta", "Ta", "Ta", "Ta", "Ta", "Ta", "Ta", "Ta", "Ta", "Ta", "Ta", "Ta", "Ta", "Ta", "Ta", "Ta", "Ta", "Ta", "Ta", "Pb", "Ta", "Ta", "Ta", "Ta", "Ta", "Ta", "Ta", "Ta", "Ta", "Ta", "Ta", "Ta", "Ta", "Ta", "Ta", "Ta", "Ta", "Ta", "Ta", "Ta", "Ta", "Ta", "Ta", "Ta", "Ta", "Ta", "Ta", "Ta", "Ta", "Ta", "Ta", "Ta", "Ta", "Ta", "Ta", "Ta", "Ta", "Ta", "Ta", "Ta", "Ta", "Ta", "Ta", "Ta", "Ta", "Ta", "Ta", "Ta", "Ta", "Ta", "Ta", "Ta", "Ta", "Ta", "Ta", "Ta"], "cell": [[9.9156, 0.0, 0.0], [0.0, 7.390652, 0.0], [-0.110173, -1.354953, 21.16825]], "positions": [[2.376977, 5.744526, 16.468608], [0.723307, 3.469319, 17.2171], [2.373548, 1.20091, 17.733935], [0.718057, -0.963411, 18.576913], [2.362919, 4.174606, 19.367507], [0.712084, 1.950306, 20.057104], [2.362136, -0.246824, 20.768553], [0.817421, 6.263603, 0.405606], [2.465887, 4.058037, 1.139016], [0.81452, 1.816927, 1.811677], [2.473787, 6.980271, 2.617466], [0.806408, 4.837577, 3.417539], [2.510951, 2.554308, 3.872843], [0.817023, 0.245303, 4.716308], [2.394038, 2.829152, 15.16864], [0.740933, 0.498863, 15.162141], [2.409817, 5.712157, 13.844238], [0.759442, 3.42886, 13.10781], [2.413967, 1.160596, 12.608516], [0.764873, 6.365113, 11.723738], [2.419751, 4.122206, 10.94726], [0.768976, 1.85812, 10.298711], [2.434297, -0.355922, 9.515473], [0.777119, 4.865559, 8.68252], [2.473361, 2.57038, 8.232421], [0.764931, 0.259238, 7.402962], [2.481822, 5.640519, 6.034237], [0.791434, 3.197965, 6.050203], [5.675532, 5.731271, 16.474114], [4.029969, 3.460166, 17.220104], [5.680453, 1.19879, 17.730992], [4.021347, -0.960772, 18.572023], [5.671784, 4.179664, 19.359403], [4.01207, 1.95392, 20.059818], [5.668354, -0.245781, 20.778619], [4.117516, 6.249446, 0.414248], [5.773117, 4.067821, 1.122145], [4.155036, 1.81922, 1.800774], [5.768591, 6.959269, 2.614424], [4.127375, 4.801039, 3.4405], [5.763231, 2.564963, 4.027956], [4.126412, 0.315836, 4.740557], [5.699114, 2.817449, 15.166599], [4.044712, 0.494617, 15.165341], [5.723952, 5.726594, 13.85036], [4.06435, 3.441356, 13.108193], [5.71855, 1.164967, 12.597292], [4.068705, 6.35641, 11.716066], [5.726101, 4.132856, 10.961065], [4.111022, 1.862425, 10.315212], [5.729409, -0.369696, 9.508689], [4.097043, 4.827514, 8.652902], [5.735709, 2.578956, 8.081641], [4.079398, 0.337412, 7.369494], [5.749412, 5.502054, 6.038597], [4.037841, 3.230991, 6.056215], [8.973502, 5.744243, 16.46781], [7.33195, 3.460138, 17.219694], [8.986959, 1.200817, 17.73365], [7.330884, -0.960873, 18.571864], [8.980671, 4.174315, 19.36768], [7.328015, 1.95382, 20.059292], [8.975438, -0.24735, 20.767642], [7.432166, 6.249303, 0.413841], [9.080399, 4.058301, 1.139423], [7.388498, 1.818793, 1.798177], [9.063708, 6.981742, 2.616874], [7.403432, 4.80136, 3.440616], [9.020493, 2.553272, 3.86711], [7.412508, 0.320971, 4.73987], [9.00491, 2.829871, 15.168251], [7.353467, 0.496279, 15.166093], [9.037116, 5.711768, 13.843682], [7.370644, 3.440906, 13.10747], [9.022252, 1.160653, 12.607371], [7.376802, 6.356383, 11.715374], [9.032634, 4.122282, 10.947612], [7.343695, 1.862892, 10.312716], [9.024413, -0.356996, 9.514604], [7.369839, 4.827196, 8.653348], [8.993303, 2.571631, 8.22734], [7.377653, 0.332489, 7.368892], [9.016849, 5.640911, 6.039066], [7.46135, 3.23108, 6.050655]]}}], "run_times": ["r²SCAN equation of state in the DFT code (1 atoms): 13 s on 16 vCPUs (Intel Xeon).", "vibrations with the learned potential PET-OMat (128 atoms): 99 s on 16 vCPUs (AMD EPYC).", "search for sites, and vibrations, with the learned potential PET-OMat, 4 runs (80 to 128 atoms): 113 to 301 s each on 16 vCPUs (AMD EPYC, Intel Xeon).", "r²SCAN relaxation, 13 runs (80 to 128 atoms): 41 to 1,518 s each on 16 vCPUs (AMD EPYC, Intel Xeon).", "search for the boundary's structure with the learned potential PET-OMat, 3 runs (80 to 108 atoms): 35 to 61 s each on 16 vCPUs (AMD EPYC)."]}